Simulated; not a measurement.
{"material": "F in Cu at 450 K", "family": "solutes at the grain boundaries of a chip's metals", "design": {"metal": "Cu", "solute": "F", "kelvin": 450}, "subject": "A solute's segregation to high-angle grain boundaries of a metal", "method": "The DFT code: r²SCAN with PAW at 420 eV and Gaussian smearing of 0.2 eV, extrapolated to none, with spin where the host is Ni, and a starting spin on solutes that may keep one. One solute lies in a cube of 108 atoms, or at one of three high-angle boundaries in a periodic bicrystal of 88 to 100. The learned potential PET-OMat (or PET-MAD, for O and F in Ni) picks up to four sites at each, and DFT relaxes them. The boundaries' widths, the harmonic vibrations and the thermal expansion come from such a potential. White and Coghlan's isotherm combines the sites. Each energy is corrected, from DFT's stress, for the strain that the cell would release if the grain could swell or the boundary widen. The boundary's stiffness is the potential's.", "check_against_measurements": {"summary": "Fourteen pairs, eleven in Cu or Ni and one each in Al, Pt and Nb, were compared with tracer diffusion, Auger spectra, microanalysis and boundary energies (among them Divinski and co-workers' on Ag, Bi, Ge and Ni in Cu), whose methods can differ by 0.3 eV, and by 0.9 for Fe in Cu. The change between two solutes, which was tested only in Cu and Ni, was 0.28 eV off, against 0.46 for predicting no change (in Cu alone, 0.27 against 0.34), with 17 of 18 large changes in the right direction, and our values were on average 0.2 eV too strong, and up to 0.5, or 0.7 for Co in Nb, a metal that isn't offered because one of our boundaries in it is unsound. The measured values were about 0.6 of ours, so the error grows with the strength, and none stronger than −1.1 eV was checked outside Fe. In Fe, which isn't offered, ten pairs did worse than predicting no change (0.55 against 0.35). Six more pairs, whose measurements are probably only bounds, came out 0.2 to 0.7 eV stronger than those, and nothing checks a solute in Ag, the deepest site or the added volume. The clean boundaries' energies, which the reports print, failed a check against hot metals (0.92 J/m² in Cu, against 0.63).", "properties": {"free energy of segregation to the boundaries": {"bar": "missed, with an error in a change of 0.28 eV on the fourteen pairs that we picked after seeing the measurements and before calculating, which is just at the bar and beats the 0.46 of predicting no change, and of 0.47 eV, with 12 of 18 large changes in the right direction, under the rules as first written, where predicting no change gives 0.39", "least_change_taken_as_resolved": "0.55 eV"}}, "failed": {"a clean boundary's energy": "an error in a change of 0.60 in the logarithm, against a bar of 0.30 and 0.50 for predicting no change"}}, "limits": "Three ordered boundaries stand for a polycrystal's. The sites fill independently, so solutes neither attract nor repel one another, beyond their own images 7 to 10 Å away. Whether the solute would dissolve or precipitate isn't tested. A site is set aside if the boundary rebuilds around it and stays so without the solute. In the small cell one grain can slide about 1 Å towards a solute. Such sites are kept, and their number is rough. A solute with no preference comes out near −0.05 eV, since the sites that are counted can make several monolayers. A solute with spin starts from one state in each cell, and no lower one is sought. In test cells of non-magnetic metals, of which only Cu's had a grain boundary, other starts lowered none by more than 0.13 eV, except Co in Au (0.7 eV).", "values": [{"property": "volume that one dissolved atom adds", "value": 0.606, "unit": "Å³"}, {"property": "free energy of segregation to the boundaries", "value": -0.987, "unit": "eV"}, {"property": "segregation energy at the deepest site that was calculated", "value": -1.227, "unit": "eV"}], "free_energy_of_segregation_eV_by_kelvin": {"400": -1.006, "500": -0.97, "600": -0.938, "700": -0.909, "800": -0.884, "900": -0.86}, "report": "Cu is fcc here, with a = 3.577 Å and a bulk modulus of 163 GPa.\nIn the grain, F (in place of one Cu, 12 neighbours at 2.51–2.59 Å and the next at 3.54) changes the volume by +0.61 Å³, or +5% of one Cu atom's. The learned potential PET-OMat relaxed that cell, and r²SCAN's forces on it were too small to ask for a further step.\nThe energy to move one F from the grain to each site, without vibrations, so that a negative one attracts it. The learned potential PET-OMat picked and first relaxed these sites, and r²SCAN in the DFT code relaxed them further wherever its forces asked for that. A site's number names a place in that clean boundary, and is the same for every solute in this metal. Its count can take in other sites that are nearly alike.\n  Σ5(210) tilt, clean 1.04 J/m² at 0 K:\n    -1.23 eV, counted as 14.0 sites/nm² (in place of one Cu, 0.8 Å from site 1, with like sites only 2.27 Å apart, 4 neighbours at 1.98–2.24 Å and the next at 2.55)\n    -1.06 eV, counted as 7.0 sites/nm² (interstitial, 5 neighbours at 2.08–2.14 Å and the next at 2.97)\n    -0.89 eV, counted as 7.0 sites/nm² (interstitial, 9 neighbours at 2.08–2.63 Å and the next at 3.06), with an unstable mode in the potential\n    Sites set aside, since the metal stayed rebuilt in the potential once the solute was gone: 2.\n  Σ9(221) tilt, clean 0.86 J/m² at 0 K:\n    -0.80 eV, counted as 5.2 sites/nm² (in place of one Cu, 0.6 Å from site 3, with like sites only 2.53 Å apart, 3 neighbours at 2.03–2.17 Å and the next at 2.60)\n    -0.75 eV, counted as 10.4 sites/nm² (interstitial, with like sites only 2.52 Å apart, 8 neighbours at 2.07–2.43 Å and the next at 3.16)\n    -0.75 eV, counted as 5.2 sites/nm² (in place of one Cu, 0.6 Å from site 4, with like sites only 2.53 Å apart, 3 neighbours at 2.04–2.19 Å and the next at 2.47)\n    -0.74 eV, counted as 5.2 sites/nm² (in place of one Cu, 0.8 Å from site 1, with like sites only 2.53 Å apart, 3 neighbours at 2.00–2.09 Å and the next at 2.65)\n    Sites set aside, since the metal stayed rebuilt in the potential once the solute was gone: 1.\n  Σ5(100) twist, clean 0.87 J/m² at 0 K:\n    -0.85 eV, counted as 25.0 sites/nm² (in place of one Cu, 0.5 Å from site 1, with like sites only 2.35 Å apart, 5 neighbours at 2.03–2.50 Å and the next at 2.63)\n    -0.76 eV, counted as 25.0 sites/nm² (interstitial, with like sites only 2.27 Å apart, 6 neighbours at 2.07–2.41 Å and the next at 2.93)\n    -0.42 eV, counted as 6.3 sites/nm² (in place of one Cu, 0.6 Å from site 2, 4 neighbours at 2.19–2.30 Å and the next at 2.72), with an unstable mode in the potential\nTo the three boundaries together, at 450 K and a quarter of a monolayer, the free energy of segregation is -0.99 eV. It would be -1.10 without the vibrations and thermal expansion, which are the learned potential's, on the structures that it relaxed.\nThe isotherm gives every solute a lone atom's energy, even on neighbouring sites. If only every second one could fill where like sites are marked as close, and no site but those listed, the free energy would be -0.87 eV.", "cells": [{"cell": "clean grain", "dft_version": "0.2.0", "k_mesh": [6, 6, 6], "energy_eV": -716173.368090774, "stress_GPa": [[-0.0239, 0.0, -0.0], [0.0, -0.0239, -0.0], [-0.0, -0.0, -0.0239]], "total_site_moment_bohr_magnetons": 0.0, "start_made_by": "the ideal lattice", "start_angstrom": {"symbols": ["Cu", "Cu", "Cu", "Cu", "Cu", "Cu", "Cu", "Cu", "Cu", "Cu", "Cu", "Cu", "Cu", "Cu", "Cu", "Cu", "Cu", "Cu", "Cu", "Cu", "Cu", "Cu", "Cu", "Cu", "Cu", "Cu", "Cu", "Cu", "Cu", "Cu", "Cu", "Cu", "Cu", "Cu", "Cu", "Cu", "Cu", "Cu", "Cu", "Cu", "Cu", "Cu", "Cu", "Cu", "Cu", "Cu", "Cu", "Cu", "Cu", "Cu", "Cu", "Cu", "Cu", "Cu", "Cu", "Cu", "Cu", "Cu", "Cu", "Cu", "Cu", "Cu", "Cu", "Cu", "Cu", "Cu", "Cu", "Cu", "Cu", "Cu", "Cu", "Cu", "Cu", "Cu", "Cu", "Cu", "Cu", "Cu", "Cu", "Cu", "Cu", "Cu", "Cu", "Cu", "Cu", "Cu", "Cu", "Cu", "Cu", "Cu", "Cu", "Cu", "Cu", "Cu", "Cu", "Cu", "Cu", "Cu", "Cu", "Cu", "Cu", "Cu", "Cu", "Cu", "Cu", "Cu", "Cu", "Cu"], "cell": [[10.7304, 0.0, 0.0], [0.0, 10.7304, 0.0], [0.0, 0.0, 10.7304]], "positions": [[0.0, 0.0, 0.0], [0.0, 1.7884, 1.7884], [1.7884, 0.0, 1.7884], [1.7884, 1.7884, 0.0], [0.0, 0.0, 3.5768], [0.0, 1.7884, 5.3652], [1.7884, 0.0, 5.3652], [1.7884, 1.7884, 3.5768], [0.0, 0.0, 7.1536], [0.0, 1.7884, 8.942], [1.7884, 0.0, 8.942], [1.7884, 1.7884, 7.1536], [0.0, 3.5768, 0.0], [0.0, 5.3652, 1.7884], [1.7884, 3.5768, 1.7884], [1.7884, 5.3652, 0.0], [0.0, 3.5768, 3.5768], [0.0, 5.3652, 5.3652], [1.7884, 3.5768, 5.3652], [1.7884, 5.3652, 3.5768], [0.0, 3.5768, 7.1536], [0.0, 5.3652, 8.942], [1.7884, 3.5768, 8.942], [1.7884, 5.3652, 7.1536], [0.0, 7.1536, 0.0], [0.0, 8.942, 1.7884], [1.7884, 7.1536, 1.7884], [1.7884, 8.942, 0.0], [0.0, 7.1536, 3.5768], [0.0, 8.942, 5.3652], [1.7884, 7.1536, 5.3652], [1.7884, 8.942, 3.5768], [0.0, 7.1536, 7.1536], [0.0, 8.942, 8.942], [1.7884, 7.1536, 8.942], [1.7884, 8.942, 7.1536], [3.5768, 0.0, 0.0], [3.5768, 1.7884, 1.7884], [5.3652, 0.0, 1.7884], [5.3652, 1.7884, 0.0], [3.5768, 0.0, 3.5768], [3.5768, 1.7884, 5.3652], [5.3652, 0.0, 5.3652], [5.3652, 1.7884, 3.5768], [3.5768, 0.0, 7.1536], [3.5768, 1.7884, 8.942], [5.3652, 0.0, 8.942], [5.3652, 1.7884, 7.1536], [3.5768, 3.5768, 0.0], [3.5768, 5.3652, 1.7884], [5.3652, 3.5768, 1.7884], [5.3652, 5.3652, 0.0], [3.5768, 3.5768, 3.5768], [3.5768, 5.3652, 5.3652], [5.3652, 3.5768, 5.3652], [5.3652, 5.3652, 3.5768], [3.5768, 3.5768, 7.1536], [3.5768, 5.3652, 8.942], [5.3652, 3.5768, 8.942], [5.3652, 5.3652, 7.1536], [3.5768, 7.1536, 0.0], [3.5768, 8.942, 1.7884], [5.3652, 7.1536, 1.7884], [5.3652, 8.942, 0.0], [3.5768, 7.1536, 3.5768], [3.5768, 8.942, 5.3652], [5.3652, 7.1536, 5.3652], [5.3652, 8.942, 3.5768], [3.5768, 7.1536, 7.1536], [3.5768, 8.942, 8.942], [5.3652, 7.1536, 8.942], [5.3652, 8.942, 7.1536], [7.1536, 0.0, 0.0], [7.1536, 1.7884, 1.7884], [8.942, 0.0, 1.7884], [8.942, 1.7884, 0.0], [7.1536, 0.0, 3.5768], [7.1536, 1.7884, 5.3652], [8.942, 0.0, 5.3652], [8.942, 1.7884, 3.5768], [7.1536, 0.0, 7.1536], [7.1536, 1.7884, 8.942], [8.942, 0.0, 8.942], [8.942, 1.7884, 7.1536], [7.1536, 3.5768, 0.0], [7.1536, 5.3652, 1.7884], [8.942, 3.5768, 1.7884], [8.942, 5.3652, 0.0], [7.1536, 3.5768, 3.5768], [7.1536, 5.3652, 5.3652], [8.942, 3.5768, 5.3652], [8.942, 5.3652, 3.5768], [7.1536, 3.5768, 7.1536], [7.1536, 5.3652, 8.942], [8.942, 3.5768, 8.942], [8.942, 5.3652, 7.1536], [7.1536, 7.1536, 0.0], [7.1536, 8.942, 1.7884], [8.942, 7.1536, 1.7884], [8.942, 8.942, 0.0], [7.1536, 7.1536, 3.5768], [7.1536, 8.942, 5.3652], [8.942, 7.1536, 5.3652], [8.942, 8.942, 3.5768], [7.1536, 7.1536, 7.1536], [7.1536, 8.942, 8.942], [8.942, 7.1536, 8.942], [8.942, 8.942, 7.1536]]}, "relaxed_by_dft_angstrom": {"symbols": ["Cu", "Cu", "Cu", "Cu", "Cu", "Cu", "Cu", "Cu", "Cu", "Cu", "Cu", "Cu", "Cu", "Cu", "Cu", "Cu", "Cu", "Cu", "Cu", "Cu", "Cu", "Cu", "Cu", "Cu", "Cu", "Cu", "Cu", "Cu", "Cu", "Cu", "Cu", "Cu", "Cu", "Cu", "Cu", "Cu", "Cu", "Cu", "Cu", "Cu", "Cu", "Cu", "Cu", "Cu", "Cu", "Cu", "Cu", "Cu", "Cu", "Cu", "Cu", "Cu", "Cu", "Cu", "Cu", "Cu", "Cu", "Cu", "Cu", "Cu", "Cu", "Cu", "Cu", "Cu", "Cu", "Cu", "Cu", "Cu", "Cu", "Cu", "Cu", "Cu", "Cu", "Cu", "Cu", "Cu", "Cu", "Cu", "Cu", "Cu", "Cu", "Cu", "Cu", "Cu", "Cu", "Cu", "Cu", "Cu", "Cu", "Cu", "Cu", "Cu", "Cu", "Cu", "Cu", "Cu", "Cu", "Cu", "Cu", "Cu", "Cu", "Cu", "Cu", "Cu", "Cu", "Cu", "Cu", "Cu"], "cell": [[10.7304, 0.0, 0.0], [0.0, 10.7304, 0.0], [0.0, 0.0, 10.7304]], "positions": [[-0.0, -0.0, -0.0], [-0.0, 1.7884, 1.7884], [1.7884, -0.0, 1.7884], [1.7884, 1.7884, -0.0], [-0.0, -0.0, 3.5768], [-0.0, 1.7884, 5.3652], [1.7884, -0.0, 5.3652], [1.7884, 1.7884, 3.5768], [-0.0, -0.0, 7.1536], [-0.0, 1.7884, 8.942], [1.7884, -0.0, 8.942], [1.7884, 1.7884, 7.1536], [-0.0, 3.5768, -0.0], [-0.0, 5.3652, 1.7884], [1.7884, 3.5768, 1.7884], [1.7884, 5.3652, -0.0], [-0.0, 3.5768, 3.5768], [-0.0, 5.3652, 5.3652], [1.7884, 3.5768, 5.3652], [1.7884, 5.3652, 3.5768], [-0.0, 3.5768, 7.1536], [-0.0, 5.3652, 8.942], [1.7884, 3.5768, 8.942], [1.7884, 5.3652, 7.1536], [-0.0, 7.1536, -0.0], [-0.0, 8.942, 1.7884], [1.7884, 7.1536, 1.7884], [1.7884, 8.942, -0.0], [-0.0, 7.1536, 3.5768], [-0.0, 8.942, 5.3652], [1.7884, 7.1536, 5.3652], [1.7884, 8.942, 3.5768], [-0.0, 7.1536, 7.1536], [-0.0, 8.942, 8.942], [1.7884, 7.1536, 8.942], [1.7884, 8.942, 7.1536], [3.5768, -0.0, -0.0], [3.5768, 1.7884, 1.7884], [5.3652, -0.0, 1.7884], [5.3652, 1.7884, -0.0], [3.5768, -0.0, 3.5768], [3.5768, 1.7884, 5.3652], [5.3652, -0.0, 5.3652], [5.3652, 1.7884, 3.5768], [3.5768, -0.0, 7.1536], [3.5768, 1.7884, 8.942], [5.3652, -0.0, 8.942], [5.3652, 1.7884, 7.1536], [3.5768, 3.5768, -0.0], [3.5768, 5.3652, 1.7884], [5.3652, 3.5768, 1.7884], [5.3652, 5.3652, -0.0], [3.5768, 3.5768, 3.5768], [3.5768, 5.3652, 5.3652], [5.3652, 3.5768, 5.3652], [5.3652, 5.3652, 3.5768], [3.5768, 3.5768, 7.1536], [3.5768, 5.3652, 8.942], [5.3652, 3.5768, 8.942], [5.3652, 5.3652, 7.1536], [3.5768, 7.1536, -0.0], [3.5768, 8.942, 1.7884], [5.3652, 7.1536, 1.7884], [5.3652, 8.942, -0.0], [3.5768, 7.1536, 3.5768], [3.5768, 8.942, 5.3652], [5.3652, 7.1536, 5.3652], [5.3652, 8.942, 3.5768], [3.5768, 7.1536, 7.1536], [3.5768, 8.942, 8.942], [5.3652, 7.1536, 8.942], [5.3652, 8.942, 7.1536], [7.1536, -0.0, -0.0], [7.1536, 1.7884, 1.7884], [8.942, -0.0, 1.7884], [8.942, 1.7884, -0.0], [7.1536, -0.0, 3.5768], [7.1536, 1.7884, 5.3652], [8.942, -0.0, 5.3652], [8.942, 1.7884, 3.5768], [7.1536, -0.0, 7.1536], [7.1536, 1.7884, 8.942], [8.942, -0.0, 8.942], [8.942, 1.7884, 7.1536], [7.1536, 3.5768, -0.0], [7.1536, 5.3652, 1.7884], [8.942, 3.5768, 1.7884], [8.942, 5.3652, -0.0], [7.1536, 3.5768, 3.5768], [7.1536, 5.3652, 5.3652], [8.942, 3.5768, 5.3652], [8.942, 5.3652, 3.5768], [7.1536, 3.5768, 7.1536], [7.1536, 5.3652, 8.942], [8.942, 3.5768, 8.942], [8.942, 5.3652, 7.1536], [7.1536, 7.1536, -0.0], [7.1536, 8.942, 1.7884], [8.942, 7.1536, 1.7884], [8.942, 8.942, -0.0], [7.1536, 7.1536, 3.5768], [7.1536, 8.942, 5.3652], [8.942, 7.1536, 5.3652], [8.942, 8.942, 3.5768], [7.1536, 7.1536, 7.1536], [7.1536, 8.942, 8.942], [8.942, 7.1536, 8.942], [8.942, 8.942, 7.1536]]}}, {"cell": "grain with one F", "site": "in place of one Cu, 12 neighbours at 2.51–2.59 Å and the next at 3.54", "energy_from_the_grain_eV": 0.0, "k_mesh": [6, 6, 6], "energy_eV": -710349.6571358221, "stress_GPa": [[-0.1046, -0.0, -0.0008], [-0.0, -0.1027, -0.0], [-0.0008, -0.0, -0.1046]], "total_site_moment_bohr_magnetons": 0.0, "start_made_by": "relaxation in the learned potential PET-OMat", "start_angstrom": {"symbols": ["F", "Cu", "Cu", "Cu", "Cu", "Cu", "Cu", "Cu", "Cu", "Cu", "Cu", "Cu", "Cu", "Cu", "Cu", "Cu", "Cu", "Cu", "Cu", "Cu", "Cu", "Cu", "Cu", "Cu", "Cu", "Cu", "Cu", "Cu", "Cu", "Cu", "Cu", "Cu", "Cu", "Cu", "Cu", "Cu", "Cu", "Cu", "Cu", "Cu", "Cu", "Cu", "Cu", "Cu", "Cu", "Cu", "Cu", "Cu", "Cu", "Cu", "Cu", "Cu", "Cu", "Cu", "Cu", "Cu", "Cu", "Cu", "Cu", "Cu", "Cu", "Cu", "Cu", "Cu", "Cu", "Cu", "Cu", "Cu", "Cu", "Cu", "Cu", "Cu", "Cu", "Cu", "Cu", "Cu", "Cu", "Cu", "Cu", "Cu", "Cu", "Cu", "Cu", "Cu", "Cu", "Cu", "Cu", "Cu", "Cu", "Cu", "Cu", "Cu", "Cu", "Cu", "Cu", "Cu", "Cu", "Cu", "Cu", "Cu", "Cu", "Cu", "Cu", "Cu", "Cu", "Cu", "Cu", "Cu"], "cell": [[10.7304, 0.0, 0.0], [0.0, 10.7304, 0.0], [0.0, 0.0, 10.7304]], "positions": [[0.030722, 0.002503, -0.023805], [0.000211, 1.801339, 1.80621], [1.801622, 0.002503, 1.808035], [1.801687, 1.803318, 0.007012], [0.000583, 0.002503, 3.573879], [0.00075, 1.789544, 5.370757], [1.787915, 0.002503, 5.37093], [1.788104, 1.789942, 3.581209], [0.00056, 0.002503, 7.166897], [-9.5e-05, 1.803318, 8.93563], [1.803241, 0.002503, 8.934076], [1.788099, 1.790107, 7.16092], [0.000591, 3.570217, 0.006326], [0.000685, 5.367703, 1.792999], [1.787708, 3.577323, 1.793497], [1.787483, 5.367703, 0.006269], [0.00086, 3.583883, 3.587339], [0.000776, 5.367703, 5.371839], [1.789825, 3.578349, 5.371175], [1.789666, 5.367703, 3.581586], [0.000768, 3.583386, 7.155527], [0.000648, 5.367703, 8.949834], [1.787911, 3.577533, 8.949405], [1.789648, 5.367703, 7.160946], [0.000591, 7.165189, 0.006326], [0.000211, 8.934067, 1.80621], [1.787708, 7.158083, 1.793497], [1.801687, 8.932089, 0.007012], [0.00086, 7.151523, 3.587339], [0.00075, 8.945862, 5.370757], [1.789825, 7.157058, 5.371175], [1.788104, 8.945464, 3.581209], [0.000768, 7.15202, 7.155527], [-9.5e-05, 8.932089, 8.93563], [1.787911, 7.157874, 8.949405], [1.788099, 8.945299, 7.16092], [3.57042, 0.002503, 0.006357], [3.576333, 1.789685, 1.793613], [5.366502, 0.002503, 1.793531], [5.36656, 1.789544, 0.006167], [3.582786, 0.002503, 3.58769], [3.576617, 1.791789, 5.371166], [5.365451, 0.002503, 5.371866], [5.36632, 1.791923, 3.581785], [3.581882, 0.002503, 7.155435], [3.576396, 1.790107, 8.949217], [5.366387, 0.002503, 8.949402], [5.366151, 1.791789, 7.1607], [3.58179, 3.583386, 0.006149], [3.576281, 5.367703, 1.794924], [5.366237, 3.578278, 1.79499], [5.365478, 5.367703, 0.006141], [3.577191, 3.57906, 3.582361], [3.577652, 5.367703, 5.371209], [5.366127, 3.579755, 5.37119], [5.366045, 5.367703, 3.582654], [3.577167, 3.579173, 7.160149], [3.576371, 5.367703, 8.947669], [5.366141, 3.578349, 8.947491], [5.366107, 5.367703, 7.159665], [3.58179, 7.15202, 0.006149], [3.576333, 8.945721, 1.793613], [5.366237, 7.157128, 1.79499], [5.36656, 8.945862, 0.006167], [3.577191, 7.156346, 3.582361], [3.576617, 8.943617, 5.371166], [5.366127, 7.155651, 5.37119], [5.36632, 8.943483, 3.581785], [3.577167, 7.156234, 7.160149], [3.576396, 8.945299, 8.949217], [5.366141, 7.157058, 8.947491], [5.366151, 8.943617, 7.1607], [7.163438, 0.002503, 0.006334], [7.156543, 1.78954, 1.793388], [8.931684, 0.002503, 1.805633], [8.931107, 1.801339, 0.006705], [7.149271, 0.002503, 3.588046], [7.155532, 1.791923, 5.370997], [8.943786, 0.002503, 5.370815], [8.943929, 1.78954, 3.580773], [7.149626, 0.002503, 7.154531], [7.156107, 1.789942, 8.949212], [8.929282, 0.002503, 8.935695], [8.943703, 1.789685, 7.160984], [7.149977, 3.583883, 0.006056], [7.155956, 5.367703, 1.79478], [8.944318, 3.577015, 1.792999], [8.944318, 5.367703, 0.006232], [7.155084, 3.579132, 3.582233], [7.154663, 5.367703, 5.371271], [8.942326, 3.578278, 5.37108], [8.942537, 5.367703, 3.581361], [7.154956, 3.57906, 7.160126], [7.155731, 5.367703, 8.947651], [8.943819, 3.577323, 8.949609], [8.942392, 5.367703, 7.161035], [7.149977, 7.151523, 0.006056], [7.156543, 8.945866, 1.793388], [8.944318, 7.158391, 1.792999], [8.931107, 8.934067, 0.006705], [7.155084, 7.156274, 3.582233], [7.155532, 8.943483, 5.370997], [8.942326, 7.157128, 5.37108], [8.943929, 8.945866, 3.580773], [7.154956, 7.156346, 7.160126], [7.156107, 8.945464, 8.949212], [8.943819, 7.158083, 8.949609], [8.943703, 8.945721, 7.160984]]}, "relaxed_by_dft_angstrom": {"symbols": ["F", "Cu", "Cu", "Cu", "Cu", "Cu", "Cu", "Cu", "Cu", "Cu", "Cu", "Cu", "Cu", "Cu", "Cu", "Cu", "Cu", "Cu", "Cu", "Cu", "Cu", "Cu", "Cu", "Cu", "Cu", "Cu", "Cu", "Cu", "Cu", "Cu", "Cu", "Cu", "Cu", "Cu", "Cu", "Cu", "Cu", "Cu", "Cu", "Cu", "Cu", "Cu", "Cu", "Cu", "Cu", "Cu", "Cu", "Cu", "Cu", "Cu", "Cu", "Cu", "Cu", "Cu", "Cu", "Cu", "Cu", "Cu", "Cu", "Cu", "Cu", "Cu", "Cu", "Cu", "Cu", "Cu", "Cu", "Cu", "Cu", "Cu", "Cu", "Cu", "Cu", "Cu", "Cu", "Cu", "Cu", "Cu", "Cu", "Cu", "Cu", "Cu", "Cu", "Cu", "Cu", "Cu", "Cu", "Cu", "Cu", "Cu", "Cu", "Cu", "Cu", "Cu", "Cu", "Cu", "Cu", "Cu", "Cu", "Cu", "Cu", "Cu", "Cu", "Cu", "Cu", "Cu", "Cu", "Cu"], "cell": [[10.7304, 0.0, 0.0], [0.0, 10.7304, 0.0], [0.0, 0.0, 10.7304]], "positions": [[0.030722, 0.002503, -0.023805], [0.000211, 1.801339, 1.80621], [1.801622, 0.002503, 1.808035], [1.801687, 1.803318, 0.007012], [0.000583, 0.002503, 3.573879], [0.00075, 1.789544, 5.370757], [1.787915, 0.002503, 5.37093], [1.788104, 1.789942, 3.581209], [0.00056, 0.002503, 7.166897], [-9.5e-05, 1.803318, 8.93563], [1.803241, 0.002503, 8.934076], [1.788099, 1.790107, 7.16092], [0.000591, 3.570217, 0.006326], [0.000685, 5.367703, 1.792999], [1.787708, 3.577323, 1.793497], [1.787483, 5.367703, 0.006269], [0.00086, 3.583883, 3.587339], [0.000776, 5.367703, 5.371839], [1.789825, 3.578349, 5.371175], [1.789666, 5.367703, 3.581586], [0.000768, 3.583386, 7.155527], [0.000648, 5.367703, 8.949834], [1.787911, 3.577533, 8.949405], [1.789648, 5.367703, 7.160946], [0.000591, 7.165189, 0.006326], [0.000211, 8.934067, 1.80621], [1.787708, 7.158083, 1.793497], [1.801687, 8.932089, 0.007012], [0.00086, 7.151523, 3.587339], [0.00075, 8.945862, 5.370757], [1.789825, 7.157058, 5.371175], [1.788104, 8.945464, 3.581209], [0.000768, 7.15202, 7.155527], [-9.5e-05, 8.932089, 8.93563], [1.787911, 7.157874, 8.949405], [1.788099, 8.945299, 7.16092], [3.57042, 0.002503, 0.006357], [3.576333, 1.789685, 1.793613], [5.366502, 0.002503, 1.793531], [5.36656, 1.789544, 0.006167], [3.582786, 0.002503, 3.58769], [3.576617, 1.791789, 5.371166], [5.365451, 0.002503, 5.371866], [5.36632, 1.791923, 3.581785], [3.581882, 0.002503, 7.155435], [3.576396, 1.790107, 8.949217], [5.366387, 0.002503, 8.949402], [5.366151, 1.791789, 7.1607], [3.58179, 3.583386, 0.006149], [3.576281, 5.367703, 1.794924], [5.366237, 3.578278, 1.79499], [5.365478, 5.367703, 0.006141], [3.577191, 3.57906, 3.582361], [3.577652, 5.367703, 5.371209], [5.366127, 3.579755, 5.37119], [5.366045, 5.367703, 3.582654], [3.577167, 3.579173, 7.160149], [3.576371, 5.367703, 8.947669], [5.366141, 3.578349, 8.947491], [5.366107, 5.367703, 7.159665], [3.58179, 7.15202, 0.006149], [3.576333, 8.945721, 1.793613], [5.366237, 7.157128, 1.79499], [5.36656, 8.945862, 0.006167], [3.577191, 7.156346, 3.582361], [3.576617, 8.943617, 5.371166], [5.366127, 7.155651, 5.37119], [5.36632, 8.943483, 3.581785], [3.577167, 7.156234, 7.160149], [3.576396, 8.945299, 8.949217], [5.366141, 7.157058, 8.947491], [5.366151, 8.943617, 7.1607], [7.163438, 0.002503, 0.006334], [7.156543, 1.78954, 1.793388], [8.931684, 0.002503, 1.805633], [8.931107, 1.801339, 0.006705], [7.149271, 0.002503, 3.588046], [7.155532, 1.791923, 5.370997], [8.943786, 0.002503, 5.370815], [8.943929, 1.78954, 3.580773], [7.149626, 0.002503, 7.154531], [7.156107, 1.789942, 8.949212], [8.929282, 0.002503, 8.935695], [8.943703, 1.789685, 7.160984], [7.149977, 3.583883, 0.006056], [7.155956, 5.367703, 1.79478], [8.944318, 3.577015, 1.792999], [8.944318, 5.367703, 0.006232], [7.155084, 3.579132, 3.582233], [7.154663, 5.367703, 5.371271], [8.942326, 3.578278, 5.37108], [8.942537, 5.367703, 3.581361], [7.154956, 3.57906, 7.160126], [7.155731, 5.367703, 8.947651], [8.943819, 3.577323, 8.949609], [8.942392, 5.367703, 7.161035], [7.149977, 7.151523, 0.006056], [7.156543, 8.945866, 1.793388], [8.944318, 7.158391, 1.792999], [8.931107, 8.934067, 0.006705], [7.155084, 7.156274, 3.582233], [7.155532, 8.943483, 5.370997], [8.942326, 7.157128, 5.37108], [8.943929, 8.945866, 3.580773], [7.154956, 7.156346, 7.160126], [7.156107, 8.945464, 8.949212], [8.943819, 7.158083, 8.949609], [8.943703, 8.945721, 7.160984]]}}, {"cell": "clean Σ5(210) tilt boundary", "dft_version": "0.2.0", "k_mesh": [5, 4, 2], "energy_eV": -583541.2245810655, "stress_GPa": [[1.6863, 0.0022, -0.0422], [0.0022, 2.2322, -0.0148], [-0.0422, -0.0148, 0.4077]], "total_site_moment_bohr_magnetons": 0.0, "start_made_by": "relaxation in the learned potential PET-OMat", "start_angstrom": {"symbols": ["Cu", "Cu", "Cu", "Cu", "Cu", "Cu", "Cu", "Cu", "Cu", "Cu", "Cu", "Cu", "Cu", "Cu", "Cu", "Cu", "Cu", "Cu", "Cu", "Cu", "Cu", "Cu", "Cu", "Cu", "Cu", "Cu", "Cu", "Cu", "Cu", "Cu", "Cu", "Cu", "Cu", "Cu", "Cu", "Cu", "Cu", "Cu", "Cu", "Cu", "Cu", "Cu", "Cu", "Cu", "Cu", "Cu", "Cu", "Cu", "Cu", "Cu", "Cu", "Cu", "Cu", "Cu", "Cu", "Cu", "Cu", "Cu", "Cu", "Cu", "Cu", "Cu", "Cu", "Cu", "Cu", "Cu", "Cu", "Cu", "Cu", "Cu", "Cu", "Cu", "Cu", "Cu", "Cu", "Cu", "Cu", "Cu", "Cu", "Cu", "Cu", "Cu", "Cu", "Cu", "Cu", "Cu", "Cu", "Cu"], "cell": [[7.1536, 0.0, 0.0], [0.0, 7.997968, -0.0], [1.758593, 0.866447, 18.300013]], "positions": [[3.562939, 0.94351, 14.136372], [5.345896, 2.512504, 15.267033], [3.558247, 4.099285, 15.811182], [3.557075, 1.659672, 16.693875], [5.344671, 3.305756, 17.542357], [7.162472, 0.019972, 0.011272], [1.796867, 1.599619, 0.7802], [3.584463, 3.245703, 1.628682], [3.583291, 0.806091, 2.511375], [1.795642, 2.392871, 3.055524], [1.790199, 7.960849, 4.186185], [5.35631, 2.478692, 12.999108], [3.5673, 4.066663, 12.468196], [3.568505, 1.630725, 11.571535], [5.35801, 3.269943, 10.727348], [1.781552, 0.850951, 9.980081], [3.570769, 2.452688, 9.161279], [5.359986, 4.054424, 8.342476], [1.783528, 1.635432, 7.595209], [3.573033, 3.27465, 6.751022], [3.574239, 0.838712, 5.854361], [1.785228, 2.426683, 5.32345], [5.351339, 4.942494, 14.136372], [7.134296, 6.511488, 15.267033], [5.346647, 8.098268, 15.811182], [5.345475, 5.658656, 16.693875], [7.133071, 7.30474, 17.542357], [1.797272, 4.018956, 0.011272], [3.585267, 5.598603, 0.7802], [5.372863, 7.244687, 1.628682], [5.371691, 4.805074, 2.511375], [3.584042, 6.391855, 3.055524], [3.578599, 3.961865, 4.186185], [7.14471, 6.477676, 12.999108], [5.3557, 8.065647, 12.468196], [5.356905, 5.629709, 11.571535], [7.14641, 7.268927, 10.727348], [3.569952, 4.849935, 9.980081], [5.359169, 6.451671, 9.161279], [7.148386, 8.053408, 8.342476], [3.571928, 5.634416, 7.595209], [5.361433, 7.273634, 6.751022], [5.362639, 4.837696, 5.854361], [3.573628, 6.425667, 5.32345], [7.139739, 0.94351, 14.136372], [1.769096, 2.512504, 15.267033], [7.135047, 4.099285, 15.811182], [7.133875, 1.659672, 16.693875], [1.767871, 3.305756, 17.542357], [3.585672, 0.019972, 0.011272], [5.373667, 1.599619, 0.7802], [7.161263, 3.245703, 1.628682], [7.160091, 0.806091, 2.511375], [5.372442, 2.392871, 3.055524], [5.366999, 7.960849, 4.186185], [1.77951, 2.478692, 12.999108], [7.1441, 4.066663, 12.468196], [7.145305, 1.630725, 11.571535], [1.78121, 3.269943, 10.727348], [5.358352, 0.850951, 9.980081], [7.147569, 2.452688, 9.161279], [1.783186, 4.054424, 8.342476], [5.360328, 1.635432, 7.595209], [7.149833, 3.27465, 6.751022], [7.151039, 0.838712, 5.854361], [5.362028, 2.426683, 5.32345], [1.774539, 4.942494, 14.136372], [3.557496, 6.511488, 15.267033], [1.769847, 8.098268, 15.811182], [1.768675, 5.658656, 16.693875], [3.556271, 7.30474, 17.542357], [5.374072, 4.018956, 0.011272], [7.162067, 5.598603, 0.7802], [1.796063, 7.244687, 1.628682], [1.794891, 4.805074, 2.511375], [7.160842, 6.391855, 3.055524], [7.155399, 3.961865, 4.186185], [3.56791, 6.477676, 12.999108], [1.7789, 8.065647, 12.468196], [1.780105, 5.629709, 11.571535], [3.56961, 7.268927, 10.727348], [7.146752, 4.849935, 9.980081], [1.782369, 6.451671, 9.161279], [3.571586, 8.053408, 8.342476], [7.148728, 5.634416, 7.595209], [1.784633, 7.273634, 6.751022], [1.785839, 4.837696, 5.854361], [7.150428, 6.425667, 5.32345]]}, "relaxed_by_dft_angstrom": {"symbols": ["Cu", "Cu", "Cu", "Cu", "Cu", "Cu", "Cu", "Cu", "Cu", "Cu", "Cu", "Cu", "Cu", "Cu", "Cu", "Cu", "Cu", "Cu", "Cu", "Cu", "Cu", "Cu", "Cu", "Cu", "Cu", "Cu", "Cu", "Cu", "Cu", "Cu", "Cu", "Cu", "Cu", "Cu", "Cu", "Cu", "Cu", "Cu", "Cu", "Cu", "Cu", "Cu", "Cu", "Cu", "Cu", "Cu", "Cu", "Cu", "Cu", "Cu", "Cu", "Cu", "Cu", "Cu", "Cu", "Cu", "Cu", "Cu", "Cu", "Cu", "Cu", "Cu", "Cu", "Cu", "Cu", "Cu", "Cu", "Cu", "Cu", "Cu", "Cu", "Cu", "Cu", "Cu", "Cu", "Cu", "Cu", "Cu", "Cu", "Cu", "Cu", "Cu", "Cu", "Cu", "Cu", "Cu", "Cu", "Cu"], "cell": [[7.1536, 0.0, 0.0], [0.0, 7.997968, 0.0], [1.758593, 0.866447, 18.300013]], "positions": [[3.562939, 0.94351, 14.136372], [5.345896, 2.512504, 15.267033], [3.558247, 4.099284, 15.811182], [3.557075, 1.659672, 16.693875], [5.344671, 3.305756, 17.542357], [7.162473, 0.019972, 0.011272], [1.796867, 1.599619, 0.7802], [3.584463, 3.245703, 1.628682], [3.583291, 0.806091, 2.511375], [1.795642, 2.392871, 3.055524], [1.790199, 7.960849, 4.186185], [5.35631, 2.478692, 12.999108], [3.5673, 4.066663, 12.468196], [3.568505, 1.630725, 11.571535], [5.35801, 3.269943, 10.727348], [1.781552, 0.850951, 9.980081], [3.570769, 2.452687, 9.161279], [5.359986, 4.054424, 8.342476], [1.783528, 1.635432, 7.595209], [3.573033, 3.27465, 6.751022], [3.574239, 0.838712, 5.854361], [1.785228, 2.426683, 5.32345], [5.351339, 4.942494, 14.136372], [7.134296, 6.511488, 15.267033], [5.346647, 8.098268, 15.811182], [5.345475, 5.658656, 16.693875], [7.133071, 7.30474, 17.542357], [1.797273, 4.018956, 0.011272], [3.585267, 5.598603, 0.7802], [5.372863, 7.244687, 1.628682], [5.371691, 4.805075, 2.511375], [3.584042, 6.391855, 3.055524], [3.578599, 3.961865, 4.186185], [7.14471, 6.477676, 12.999108], [5.3557, 8.065647, 12.468196], [5.356905, 5.629709, 11.571535], [7.14641, 7.268927, 10.727348], [3.569952, 4.849935, 9.980081], [5.359169, 6.451672, 9.161279], [7.148386, 8.053408, 8.342476], [3.571928, 5.634416, 7.595209], [5.361433, 7.273634, 6.751022], [5.362639, 4.837696, 5.854361], [3.573628, 6.425667, 5.32345], [7.139739, 0.94351, 14.136372], [1.769096, 2.512504, 15.267033], [7.135047, 4.099284, 15.811182], [7.133875, 1.659672, 16.693875], [1.767871, 3.305756, 17.542357], [3.585673, 0.019972, 0.011272], [5.373667, 1.599619, 0.7802], [7.161263, 3.245703, 1.628682], [7.160091, 0.806091, 2.511375], [5.372442, 2.392871, 3.055524], [5.366999, 7.960849, 4.186185], [1.77951, 2.478692, 12.999108], [7.1441, 4.066663, 12.468196], [7.145305, 1.630725, 11.571535], [1.78121, 3.269943, 10.727348], [5.358352, 0.850951, 9.980081], [7.147569, 2.452687, 9.161279], [1.783186, 4.054424, 8.342476], [5.360328, 1.635432, 7.595209], [7.149833, 3.27465, 6.751022], [7.151039, 0.838712, 5.854361], [5.362028, 2.426683, 5.32345], [1.774539, 4.942494, 14.136372], [3.557496, 6.511488, 15.267033], [1.769847, 8.098268, 15.811182], [1.768675, 5.658656, 16.693875], [3.556271, 7.30474, 17.542357], [5.374073, 4.018956, 0.011272], [7.162067, 5.598603, 0.7802], [1.796063, 7.244687, 1.628682], [1.794891, 4.805075, 2.511375], [7.160842, 6.391855, 3.055524], [7.155399, 3.961865, 4.186185], [3.56791, 6.477676, 12.999108], [1.7789, 8.065647, 12.468196], [1.780105, 5.629709, 11.571535], [3.56961, 7.268927, 10.727348], [7.146752, 4.849935, 9.980081], [1.782369, 6.451672, 9.161279], [3.571586, 8.053408, 8.342476], [7.148728, 5.634416, 7.595209], [1.784633, 7.273634, 6.751022], [1.785839, 4.837696, 5.854361], [7.150428, 6.425667, 5.32345]]}}, {"cell": "Σ5(210) tilt boundary with one F", "site": "in place of one Cu, 0.8 Å from site 1, with like sites only 2.27 Å apart, 4 neighbours at 1.98–2.24 Å and the next at 2.55", "energy_from_the_grain_eV": -1.227, "k_mesh": [5, 4, 2], "energy_eV": -577718.7411469589, "stress_GPa": [[1.6884, 0.0023, -0.0599], [0.0023, 1.8502, 0.1573], [-0.0599, 0.1573, 0.4253]], "total_site_moment_bohr_magnetons": 0.0, "start_made_by": "relaxation in the learned potential PET-OMat", "start_angstrom": {"symbols": ["Cu", "Cu", "Cu", "Cu", "Cu", "Cu", "Cu", "Cu", "Cu", "Cu", "Cu", "Cu", "Cu", "Cu", "Cu", "Cu", "Cu", "Cu", "Cu", "Cu", "Cu", "Cu", "Cu", "Cu", "Cu", "Cu", "Cu", "Cu", "Cu", "Cu", "Cu", "Cu", "Cu", "Cu", "Cu", "Cu", "Cu", "Cu", "Cu", "Cu", "Cu", "Cu", "Cu", "Cu", "Cu", "Cu", "Cu", "Cu", "Cu", "Cu", "Cu", "Cu", "Cu", "Cu", "Cu", "Cu", "Cu", "Cu", "Cu", "Cu", "Cu", "Cu", "Cu", "Cu", "Cu", "Cu", "Cu", "Cu", "Cu", "Cu", "Cu", "Cu", "Cu", "Cu", "Cu", "Cu", "Cu", "Cu", "Cu", "Cu", "Cu", "Cu", "Cu", "Cu", "Cu", "Cu", "Cu", "F"], "cell": [[7.1536, 0.0, 0.0], [0.0, 7.997968, 0.0], [1.758593, 0.866447, 18.300013]], "positions": [[3.564292, 0.957653, 14.142672], [5.345826, 2.547698, 15.271023], [3.556025, 4.138154, 15.828878], [3.556746, 1.692015, 16.69331], [5.344607, 3.346603, 17.544543], [7.162343, 0.066521, 0.023147], [1.788103, 1.633511, 0.768546], [3.583666, 3.31528, 1.603448], [3.583029, 0.829233, 2.39625], [1.865001, 2.428502, 3.0425], [1.929969, 8.075541, 4.171616], [5.354775, 2.475349, 13.002505], [3.566969, 4.06317, 12.473024], [3.568636, 1.62122, 11.575818], [5.355867, 3.260443, 10.728225], [1.779165, 0.834352, 9.990813], [3.570873, 2.432209, 9.162237], [5.37141, 4.036922, 8.33772], [1.777348, 1.603623, 7.60325], [3.573168, 3.264607, 6.767572], [3.574387, 0.806319, 5.947855], [1.820669, 2.386835, 5.329126], [5.351801, 4.95821, 14.148281], [7.137659, 6.545727, 15.280123], [5.346801, 8.128816, 15.822386], [5.345879, 5.702377, 16.713353], [7.150931, 7.345295, 17.56656], [1.785885, 4.069305, 0.028506], [3.585449, 5.654847, 0.787885], [5.419857, 7.27923, 1.677195], [5.405062, 4.843595, 2.539594], [3.584039, 6.418602, 3.051896], [3.579882, 4.013423, 4.188251], [7.142797, 6.471724, 13.007011], [5.353942, 8.058644, 12.47769], [5.356636, 5.622545, 11.569523], [7.146254, 7.257654, 10.728407], [3.569602, 4.836364, 9.970907], [5.36513, 6.435554, 9.145696], [7.148526, 8.03408, 8.320372], [3.571961, 5.626612, 7.584701], [5.395096, 7.25668, 6.72358], [5.352784, 4.79568, 5.878166], [3.573611, 6.415937, 5.323646], [7.13893, 0.956647, 14.142174], [1.769077, 2.549945, 15.267368], [7.136975, 4.137774, 15.82874], [7.134069, 1.692267, 16.69366], [1.767893, 3.347547, 17.541187], [3.585498, 0.04166, 0.006002], [5.382085, 1.633476, 0.768813], [7.160937, 3.260285, 1.633656], [7.159312, 0.876964, 2.595481], [5.300627, 2.427933, 3.04225], [5.227839, 8.075364, 4.17403], [1.780433, 2.474175, 13.00025], [7.144169, 4.06251, 12.474267], [7.144869, 1.619703, 11.582697], [1.783239, 3.260679, 10.7274], [5.360603, 0.834234, 9.990324], [7.147456, 2.429777, 9.176499], [1.771951, 4.036499, 8.336828], [5.36669, 1.604063, 7.603332], [7.149744, 3.212039, 6.761311], [7.150976, 0.793159, 5.768605], [5.327499, 2.388349, 5.328882], [1.775024, 4.961169, 14.148803], [3.554424, 6.545861, 15.281922], [1.769671, 8.135464, 15.818918], [1.76823, 5.710493, 16.731073], [3.538197, 7.345329, 17.567434], [5.385366, 4.068935, 0.028493], [7.161373, 5.658185, 0.886022], [1.74817, 7.278934, 1.677395], [1.760913, 4.844213, 2.541039], [7.160264, 6.507955, 3.268068], [7.155995, 3.661767, 4.149402], [3.569258, 6.470067, 13.009012], [1.780442, 8.056834, 12.478352], [1.780198, 5.623327, 11.571843], [3.569543, 7.251195, 10.730697], [7.147398, 4.837806, 9.981153], [1.776417, 6.435482, 9.146318], [3.571091, 8.024441, 8.361637], [7.149122, 5.625994, 7.584794], [1.750526, 7.255713, 6.72328], [1.795809, 4.79462, 5.875748], [7.151438, 5.898172, 5.158699]]}, "relaxed_by_dft_angstrom": {"symbols": ["Cu", "Cu", "Cu", "Cu", "Cu", "Cu", "Cu", "Cu", "Cu", "Cu", "Cu", "Cu", "Cu", "Cu", "Cu", "Cu", "Cu", "Cu", "Cu", "Cu", "Cu", "Cu", "Cu", "Cu", "Cu", "Cu", "Cu", "Cu", "Cu", "Cu", "Cu", "Cu", "Cu", "Cu", "Cu", "Cu", "Cu", "Cu", "Cu", "Cu", "Cu", "Cu", "Cu", "Cu", "Cu", "Cu", "Cu", "Cu", "Cu", "Cu", "Cu", "Cu", "Cu", "Cu", "Cu", "Cu", "Cu", "Cu", "Cu", "Cu", "Cu", "Cu", "Cu", "Cu", "Cu", "Cu", "Cu", "Cu", "Cu", "Cu", "Cu", "Cu", "Cu", "Cu", "Cu", "Cu", "Cu", "Cu", "Cu", "Cu", "Cu", "Cu", "Cu", "Cu", "Cu", "Cu", "Cu", "F"], "cell": [[7.1536, 0.0, 0.0], [0.0, 7.997968, 0.0], [1.758593, 0.866447, 18.300013]], "positions": [[3.562646, 0.94528, 14.144226], [5.346666, 2.532204, 15.271532], [3.556368, 4.125525, 15.830711], [3.557204, 1.68441, 16.692755], [5.344403, 3.339867, 17.538963], [7.160832, 0.065058, 0.023922], [1.789464, 1.63473, 0.764583], [3.582833, 3.313466, 1.594388], [3.581951, 0.833459, 2.392627], [1.870689, 2.438021, 3.041726], [1.925175, 8.092308, 4.177289], [5.355307, 2.472751, 13.007294], [3.568063, 4.062927, 12.467095], [3.568696, 1.621438, 11.584281], [5.35305, 3.260988, 10.735052], [1.780654, 0.83923, 9.994777], [3.571391, 2.437509, 9.168136], [5.374328, 4.042471, 8.347225], [1.780227, 1.614214, 7.606102], [3.573554, 3.270038, 6.771551], [3.574994, 0.818652, 5.951951], [1.818272, 2.40546, 5.330055], [5.354282, 4.949956, 14.145958], [7.135316, 6.533802, 15.279518], [5.347135, 8.118432, 15.834356], [5.346228, 5.695212, 16.711131], [7.150449, 7.339591, 17.565801], [1.785569, 4.066492, 0.017024], [3.584842, 5.657832, 0.788284], [5.415855, 7.284909, 1.679078], [5.396456, 4.850726, 2.50109], [3.582492, 6.425108, 3.060794], [3.578316, 4.031661, 4.188491], [7.145485, 6.471784, 13.00916], [5.354167, 8.056226, 12.470612], [5.356041, 5.625081, 11.575747], [7.146267, 7.261781, 10.731939], [3.57001, 4.840283, 9.976929], [5.36505, 6.442122, 9.152108], [7.148794, 8.044905, 8.32593], [3.571776, 5.642535, 7.590734], [5.40474, 7.266539, 6.72463], [5.339803, 4.815142, 5.918641], [3.574223, 6.439882, 5.330646], [7.140935, 0.943928, 14.142615], [1.769466, 2.53241, 15.268313], [7.137111, 4.125375, 15.83357], [7.13416, 1.684788, 16.691831], [1.768014, 3.34034, 17.536767], [3.586371, 0.038586, 0.005975], [5.379528, 1.635081, 0.764322], [7.160711, 3.260798, 1.623027], [7.159198, 0.895244, 2.577717], [5.293252, 2.437289, 3.042137], [5.232143, 8.09224, 4.178822], [1.780359, 2.474818, 13.004804], [7.144133, 4.061814, 12.46488], [7.145503, 1.620574, 11.590861], [1.786391, 3.261188, 10.732856], [5.359742, 0.838634, 9.995453], [7.1475, 2.431946, 9.18871], [1.770164, 4.042824, 8.345667], [5.364916, 1.614356, 7.606768], [7.150413, 3.207276, 6.780729], [7.151827, 0.805676, 5.784485], [5.331785, 2.406309, 5.331026], [1.772473, 4.954613, 14.147882], [3.557229, 6.534196, 15.281952], [1.769339, 8.121964, 15.83237], [1.767748, 5.70223, 16.723598], [3.538255, 7.340503, 17.566684], [5.384491, 4.065691, 0.01972], [7.160741, 5.660483, 0.877549], [1.749962, 7.285187, 1.678783], [1.768048, 4.851165, 2.50183], [7.15837, 6.549204, 3.262638], [7.155775, 3.638663, 4.122192], [3.567515, 6.469509, 13.012621], [1.781006, 8.056832, 12.468375], [1.781638, 5.626056, 11.574912], [3.569891, 7.253475, 10.733047], [7.147482, 4.840312, 9.99279], [1.777601, 6.443309, 9.151824], [3.571973, 8.033425, 8.361132], [7.14997, 5.640484, 7.599812], [1.741898, 7.266725, 6.723527], [1.808219, 4.814336, 5.915023], [7.148886, 5.683801, 5.047225]]}}, {"cell": "Σ5(210) tilt boundary with one F", "site": "interstitial, 5 neighbours at 2.08–2.14 Å and the next at 2.97", "energy_from_the_grain_eV": -1.06, "k_mesh": [5, 4, 2], "energy_eV": -584349.7614026727, "stress_GPa": [[0.0791, 0.0106, -0.0503], [0.0106, 0.5507, 0.0201], [-0.0503, 0.0201, -1.2236]], "total_site_moment_bohr_magnetons": 0.0, "start_made_by": "relaxation in the learned potential PET-OMat", "start_angstrom": {"symbols": ["Cu", "Cu", "Cu", "Cu", "Cu", "Cu", "Cu", "Cu", "Cu", "Cu", "Cu", "Cu", "Cu", "Cu", "Cu", "Cu", "Cu", "Cu", "Cu", "Cu", "Cu", "Cu", "Cu", "Cu", "Cu", "Cu", "Cu", "Cu", "Cu", "Cu", "Cu", "Cu", "Cu", "Cu", "Cu", "Cu", "Cu", "Cu", "Cu", "Cu", "Cu", "Cu", "Cu", "Cu", "Cu", "Cu", "Cu", "Cu", "Cu", "Cu", "Cu", "Cu", "Cu", "Cu", "Cu", "Cu", "Cu", "Cu", "Cu", "Cu", "Cu", "Cu", "Cu", "Cu", "Cu", "Cu", "Cu", "Cu", "Cu", "Cu", "Cu", "Cu", "Cu", "Cu", "Cu", "Cu", "Cu", "Cu", "Cu", "Cu", "Cu", "Cu", "Cu", "Cu", "Cu", "Cu", "Cu", "Cu", "F"], "cell": [[7.1536, 0.0, 0.0], [0.0, 7.997968, 0.0], [1.758593, 0.866447, 18.300013]], "positions": [[3.650712, 0.858307, 14.142814], [5.37964, 2.507072, 15.288871], [3.626619, 4.089078, 16.032191], [3.554314, 1.631902, 16.721042], [5.373318, 3.263497, 17.598304], [7.17409, -0.010387, 0.019183], [1.79038, 1.579369, 0.80291], [3.598645, 3.228871, 1.66089], [3.590195, 0.795949, 2.540161], [1.805124, 2.379908, 3.069389], [1.795558, 7.953959, 4.19409], [5.391892, 2.490771, 12.995627], [3.640319, 4.071253, 12.260693], [3.566859, 1.618858, 11.559725], [5.384009, 3.243565, 10.687305], [1.792379, 0.838579, 9.981587], [3.568148, 2.447481, 9.150764], [5.371003, 4.053348, 8.32362], [1.79398, 1.633137, 7.590388], [3.58052, 3.278587, 6.749763], [3.581954, 0.845735, 5.841199], [1.795817, 2.432104, 5.3297], [5.414119, 4.873104, 14.143076], [6.986465, 6.536688, 15.297806], [5.339325, 8.137432, 15.936944], [5.368285, 5.628448, 16.798203], [7.142017, 7.280662, 17.586961], [1.795448, 4.001768, 0.082387], [3.59628, 5.580837, 0.828797], [5.389647, 7.229578, 1.657426], [5.380671, 4.794273, 2.548894], [3.593246, 6.388851, 3.073665], [3.589281, 3.953286, 4.199811], [6.995505, 6.519262, 12.978398], [5.347344, 8.12135, 12.358874], [5.375674, 5.619745, 11.476352], [7.154944, 7.25955, 10.692689], [3.564347, 4.84624, 9.92712], [5.367457, 6.4516, 9.121245], [7.161844, 8.054172, 8.322339], [3.576204, 5.634357, 7.577839], [5.369447, 7.283554, 6.741591], [5.37134, 4.845762, 5.845374], [3.584155, 6.433892, 5.328578], [7.06143, 0.898512, 14.144816], [1.707565, 2.326317, 15.314471], [7.162186, 4.099651, 15.852837], [7.138744, 1.623691, 16.750711], [1.763379, 3.288511, 17.557442], [3.589763, 0.000441, 0.072436], [5.394458, 1.573801, 0.817724], [7.167639, 3.229964, 1.663147], [7.170749, 0.79241, 2.531721], [5.383318, 2.37767, 3.076098], [5.378629, 7.956343, 4.195054], [1.716129, 2.305076, 12.967917], [7.168841, 4.084178, 12.435285], [7.147063, 1.609968, 11.52743], [1.777187, 3.264788, 10.727197], [5.360246, 0.843232, 9.937656], [7.162488, 2.444287, 9.13637], [1.789713, 4.049854, 8.321325], [5.363975, 1.636558, 7.585516], [7.15963, 3.278003, 6.744119], [7.159339, 0.848908, 5.844432], [5.368569, 2.436023, 5.333109], [1.699839, 5.626804, 14.147024], [3.702183, 6.495199, 15.296871], [1.782113, 7.970799, 15.751121], [1.769786, 5.666571, 16.716315], [3.556554, 7.275673, 17.579906], [5.397759, 3.996036, 0.059363], [7.168127, 5.581825, 0.816602], [1.799387, 7.2292, 1.653277], [1.804969, 4.793952, 2.549848], [7.171333, 6.3794, 3.076842], [7.163383, 3.951274, 4.200695], [3.706716, 6.479855, 12.983744], [1.788308, 7.953909, 12.530341], [1.781117, 5.65126, 11.564957], [3.567246, 7.255187, 10.701775], [7.172825, 4.840949, 9.949404], [1.788802, 6.452562, 9.135526], [3.575403, 8.052064, 8.3263], [7.160774, 5.633708, 7.582637], [1.793703, 7.280646, 6.737984], [1.794458, 4.845081, 5.83583], [7.156929, 6.43422, 5.331905], [2.710522, 3.780277, 14.133237]]}, "relaxed_by_dft_angstrom": {"symbols": ["Cu", "Cu", "Cu", "Cu", "Cu", "Cu", "Cu", "Cu", "Cu", "Cu", "Cu", "Cu", "Cu", "Cu", "Cu", "Cu", "Cu", "Cu", "Cu", "Cu", "Cu", "Cu", "Cu", "Cu", "Cu", "Cu", "Cu", "Cu", "Cu", "Cu", "Cu", "Cu", "Cu", "Cu", "Cu", "Cu", "Cu", "Cu", "Cu", "Cu", "Cu", "Cu", "Cu", "Cu", "Cu", "Cu", "Cu", "Cu", "Cu", "Cu", "Cu", "Cu", "Cu", "Cu", "Cu", "Cu", "Cu", "Cu", "Cu", "Cu", "Cu", "Cu", "Cu", "Cu", "Cu", "Cu", "Cu", "Cu", "Cu", "Cu", "Cu", "Cu", "Cu", "Cu", "Cu", "Cu", "Cu", "Cu", "Cu", "Cu", "Cu", "Cu", "Cu", "Cu", "Cu", "Cu", "Cu", "Cu", "F"], "cell": [[7.1536, 0.0, 0.0], [0.0, 7.997968, 0.0], [1.758593, 0.866447, 18.300013]], "positions": [[3.660242, 0.838779, 14.142302], [5.387771, 2.497853, 15.287679], [3.628625, 4.084776, 16.019624], [3.558371, 1.630022, 16.719288], [5.370197, 3.260586, 17.597149], [7.176468, -0.008713, 0.022644], [1.790179, 1.581383, 0.805209], [3.596154, 3.232659, 1.660364], [3.587936, 0.805017, 2.530914], [1.804943, 2.390466, 3.071669], [1.792971, 7.962266, 4.193823], [5.39717, 2.484993, 12.996787], [3.642477, 4.072045, 12.272538], [3.570769, 1.617921, 11.558993], [5.381847, 3.239901, 10.687867], [1.794567, 0.839313, 9.980155], [3.568147, 2.446315, 9.147217], [5.369826, 4.052668, 8.323178], [1.793192, 1.634578, 7.589611], [3.579788, 3.278993, 6.745782], [3.58065, 0.846982, 5.853684], [1.793791, 2.432404, 5.328648], [5.429525, 4.876048, 14.142315], [6.998083, 6.529736, 15.299631], [5.345983, 8.129804, 15.94704], [5.366054, 5.626773, 16.792756], [7.141775, 7.278481, 17.590431], [1.794339, 3.999939, 0.078405], [3.59428, 5.582451, 0.827914], [5.389327, 7.234726, 1.659552], [5.379166, 4.802783, 2.53875], [3.592166, 6.397933, 3.074109], [3.585502, 3.96261, 4.198946], [7.006056, 6.515786, 12.978057], [5.353366, 8.116995, 12.350373], [5.37333, 5.619766, 11.484187], [7.153844, 7.257306, 10.689734], [3.563435, 4.844067, 9.929556], [5.367229, 6.448476, 9.122797], [7.162762, 8.054094, 8.320443], [3.576398, 5.635431, 7.57738], [5.368871, 7.283181, 6.741143], [5.368685, 4.846275, 5.85589], [3.584197, 6.434118, 5.326638], [7.066096, 0.887217, 14.144732], [1.706336, 2.315589, 15.317259], [7.153061, 4.094854, 15.882016], [7.141431, 1.621574, 16.754054], [1.767289, 3.287452, 17.558524], [3.587926, 0.000413, 0.074196], [5.393235, 1.578235, 0.819343], [7.16688, 3.231795, 1.665481], [7.170035, 0.801004, 2.522609], [5.380061, 2.387197, 3.07692], [5.375627, 7.966266, 4.194838], [1.716718, 2.296244, 12.967084], [7.159876, 4.081328, 12.408698], [7.149896, 1.609492, 11.527442], [1.780532, 3.264118, 10.724755], [5.360383, 0.842261, 9.935935], [7.163159, 2.444153, 9.13488], [1.788961, 4.048792, 8.317806], [5.364511, 1.638084, 7.58318], [7.15759, 3.278138, 6.741896], [7.156821, 0.849778, 5.85491], [5.367255, 2.437104, 5.330131], [1.705083, 5.61063, 14.146811], [3.70114, 6.497658, 15.297712], [1.78592, 7.969928, 15.77584], [1.772053, 5.664865, 16.719805], [3.558006, 7.274038, 17.583521], [5.39731, 3.997714, 0.064421], [7.169405, 5.585634, 0.819229], [1.798146, 7.232687, 1.658199], [1.802443, 4.802973, 2.536962], [7.168862, 6.389062, 3.079521], [7.161417, 3.961771, 4.200747], [3.704564, 6.486781, 12.984051], [1.791242, 7.955452, 12.508188], [1.78375, 5.651698, 11.56085], [3.569916, 7.253919, 10.698136], [7.172745, 4.840751, 9.947502], [1.789513, 6.452863, 9.133352], [3.574823, 8.051902, 8.323056], [7.159032, 5.635341, 7.582696], [1.793143, 7.28118, 6.734768], [1.793072, 4.845692, 5.848375], [7.154564, 6.434314, 5.331262], [2.671509, 3.764061, 14.130038]]}}, {"cell": "Σ5(210) tilt boundary with one F", "site": "interstitial, 9 neighbours at 2.08–2.63 Å and the next at 3.06", "energy_from_the_grain_eV": -0.895, "k_mesh": [5, 4, 2], "energy_eV": -584349.6040778141, "stress_GPa": [[0.408, -0.0013, -0.0445], [-0.0013, 0.8405, 0.0064], [-0.0445, 0.0064, -1.0804]], "total_site_moment_bohr_magnetons": 0.0, "start_made_by": "relaxation in the learned potential PET-OMat", "start_angstrom": {"symbols": ["Cu", "Cu", "Cu", "Cu", "Cu", "Cu", "Cu", "Cu", "Cu", "Cu", "Cu", "Cu", "Cu", "Cu", "Cu", "Cu", "Cu", "Cu", "Cu", "Cu", "Cu", "Cu", "Cu", "Cu", "Cu", "Cu", "Cu", "Cu", "Cu", "Cu", "Cu", "Cu", "Cu", "Cu", "Cu", "Cu", "Cu", "Cu", "Cu", "Cu", "Cu", "Cu", "Cu", "Cu", "Cu", "Cu", "Cu", "Cu", "Cu", "Cu", "Cu", "Cu", "Cu", "Cu", "Cu", "Cu", "Cu", "Cu", "Cu", "Cu", "Cu", "Cu", "Cu", "Cu", "Cu", "Cu", "Cu", "Cu", "Cu", "Cu", "Cu", "Cu", "Cu", "Cu", "Cu", "Cu", "Cu", "Cu", "Cu", "Cu", "Cu", "Cu", "Cu", "Cu", "Cu", "Cu", "Cu", "Cu", "F"], "cell": [[7.1536, 0.0, 0.0], [0.0, 7.997968, 0.0], [1.758593, 0.866447, 18.300013]], "positions": [[3.564151, 0.954706, 14.145147], [5.34666, 2.523416, 15.267246], [3.556543, 4.105846, 15.815517], [3.56387, 1.668545, 16.681144], [5.346381, 3.327452, 17.527513], [7.163655, 0.025532, -0.045162], [1.819564, 1.623492, 0.75885], [3.584535, 3.283887, 1.601175], [3.584635, 0.798538, 2.491625], [1.8694, 2.441757, 3.042952], [1.877048, 7.856909, 4.19686], [5.357872, 2.481195, 13.009018], [3.566887, 4.067091, 12.496916], [3.566356, 1.636148, 11.601478], [5.361479, 3.279833, 10.752585], [1.783993, 0.860047, 10.025507], [3.569765, 2.469789, 9.209069], [5.36197, 4.074892, 8.380815], [1.801541, 1.658106, 7.646733], [3.571455, 3.308742, 6.811641], [3.573412, 0.829382, 5.901201], [1.852486, 2.47746, 5.366992], [5.351171, 4.947253, 14.152495], [7.137233, 6.512802, 15.277172], [5.347525, 8.101476, 15.794282], [5.346286, 5.670092, 16.693636], [7.130712, 7.316464, 17.532714], [1.795775, 4.040454, 0.006121], [3.585846, 5.619855, 0.768427], [5.355208, 7.248892, 1.609176], [5.383402, 4.836631, 2.500298], [3.581309, 6.375408, 3.06023], [3.576498, 4.014192, 4.202608], [7.143854, 6.478316, 13.020569], [5.354749, 8.066217, 12.502291], [5.357106, 5.630596, 11.603262], [7.145955, 7.274512, 10.768793], [3.56907, 4.85898, 10.019605], [5.357228, 6.460424, 9.208771], [7.147283, 8.05904, 8.423783], [3.571263, 5.653992, 7.645065], [5.343863, 7.27512, 6.803104], [5.371834, 4.866169, 5.903257], [3.571242, 6.403255, 5.354215], [7.139437, 0.95278, 14.143727], [1.770254, 2.520511, 15.278193], [7.138178, 4.105991, 15.814033], [7.129022, 1.668495, 16.68086], [1.768104, 3.318535, 17.546435], [3.586909, 0.033159, -0.01549], [5.353843, 1.622793, 0.760752], [7.1619, 3.278603, 1.623088], [7.164929, 0.794164, 2.272822], [5.297052, 2.447487, 3.042004], [5.279318, 7.845798, 4.200887], [1.776749, 2.483118, 13.01739], [7.143494, 4.069941, 12.496781], [7.146292, 1.634553, 11.595716], [1.776444, 3.278941, 10.756091], [5.354622, 0.860585, 10.026097], [7.146976, 2.463698, 9.1925], [1.779657, 4.074318, 8.382659], [5.340509, 1.657681, 7.646498], [7.148639, 3.304302, 6.789343], [7.148987, 0.824744, 6.118282], [5.289843, 2.480145, 5.367931], [1.775729, 4.948934, 14.152182], [3.556612, 6.512748, 15.274996], [1.770783, 8.102734, 15.795136], [1.769676, 5.668677, 16.700889], [3.560256, 7.31606, 17.531015], [5.377358, 4.040546, 0.006933], [7.162486, 5.627857, 0.77765], [1.815041, 7.247992, 1.606289], [1.782908, 4.833502, 2.498406], [7.162068, 6.446065, 3.058257], [7.157923, 4.1555, 4.207045], [3.567538, 6.477762, 13.017768], [1.778878, 8.067008, 12.504899], [1.778744, 5.631183, 11.602942], [3.568586, 7.275551, 10.763897], [7.146547, 4.859982, 10.011353], [1.782723, 6.460471, 9.208158], [3.570899, 8.066676, 8.396586], [7.147977, 5.661204, 7.632645], [1.800194, 7.276229, 6.80339], [1.775132, 4.864407, 5.907681], [7.15174, 6.469549, 5.351338], [7.140406, 1.624227, 4.194918]]}, "relaxed_by_dft_angstrom": {"symbols": ["Cu", "Cu", "Cu", "Cu", "Cu", "Cu", "Cu", "Cu", "Cu", "Cu", "Cu", "Cu", "Cu", "Cu", "Cu", "Cu", "Cu", "Cu", "Cu", "Cu", "Cu", "Cu", "Cu", "Cu", "Cu", "Cu", "Cu", "Cu", "Cu", "Cu", "Cu", "Cu", "Cu", "Cu", "Cu", "Cu", "Cu", "Cu", "Cu", "Cu", "Cu", "Cu", "Cu", "Cu", "Cu", "Cu", "Cu", "Cu", "Cu", "Cu", "Cu", "Cu", "Cu", "Cu", "Cu", "Cu", "Cu", "Cu", "Cu", "Cu", "Cu", "Cu", "Cu", "Cu", "Cu", "Cu", "Cu", "Cu", "Cu", "Cu", "Cu", "Cu", "Cu", "Cu", "Cu", "Cu", "Cu", "Cu", "Cu", "Cu", "Cu", "Cu", "Cu", "Cu", "Cu", "Cu", "Cu", "Cu", "F"], "cell": [[7.1536, 0.0, 0.0], [0.0, 7.997968, 0.0], [1.758593, 0.866447, 18.300013]], "positions": [[3.563182, 0.944879, 14.145311], [5.347008, 2.517212, 15.265801], [3.556308, 4.101039, 15.819395], [3.5646, 1.667779, 16.68146], [5.34669, 3.322725, 17.524741], [7.16318, 0.026687, -0.042361], [1.815329, 1.625949, 0.760857], [3.584872, 3.284831, 1.595295], [3.584162, 0.803301, 2.493492], [1.872027, 2.450616, 3.042258], [1.875618, 7.844308, 4.194923], [5.357971, 2.477463, 13.01199], [3.566628, 4.064212, 12.488081], [3.566332, 1.635004, 11.605022], [5.360979, 3.27856, 10.756945], [1.784992, 0.861053, 10.025142], [3.570133, 2.469338, 9.212086], [5.361111, 4.075221, 8.386439], [1.798118, 1.661721, 7.645894], [3.571885, 3.309502, 6.814413], [3.572913, 0.832128, 5.897586], [1.855462, 2.485308, 5.368492], [5.350844, 4.942098, 14.151591], [7.137465, 6.507739, 15.273432], [5.348295, 8.097293, 15.807973], [5.346677, 5.666147, 16.688027], [7.130015, 7.315385, 17.531506], [1.795895, 4.039757, -0.001837], [3.585941, 5.622593, 0.763796], [5.355776, 7.253699, 1.614022], [5.386308, 4.836887, 2.478021], [3.581152, 6.3703, 3.059068], [3.576286, 4.017179, 4.202764], [7.143595, 6.476773, 13.019829], [5.354861, 8.063918, 12.492006], [5.356978, 5.630403, 11.605032], [7.145721, 7.273911, 10.766442], [3.568955, 4.859159, 10.023769], [5.355695, 6.462684, 9.208228], [7.147318, 8.060509, 8.421183], [3.571798, 5.657322, 7.647953], [5.344063, 7.277752, 6.797012], [5.375454, 4.865473, 5.922337], [3.571329, 6.396164, 5.354263], [7.140302, 0.945043, 14.145038], [1.771038, 2.511397, 15.275334], [7.139505, 4.100021, 15.819076], [7.128744, 1.66763, 16.680747], [1.768289, 3.316762, 17.540231], [3.587248, 0.036002, -0.011718], [5.357969, 1.625479, 0.762175], [7.162286, 3.278608, 1.612013], [7.166763, 0.795213, 2.283655], [5.293669, 2.456699, 3.040343], [5.278824, 7.830236, 4.200078], [1.776361, 2.479852, 13.018808], [7.143769, 4.067242, 12.489193], [7.146473, 1.633039, 11.59981], [1.77667, 3.277206, 10.759612], [5.353683, 0.861691, 10.027184], [7.146865, 2.464389, 9.19991], [1.780878, 4.074671, 8.388583], [5.34519, 1.660863, 7.64529], [7.149097, 3.305276, 6.803123], [7.151272, 0.820713, 6.11277], [5.286719, 2.488844, 5.370403], [1.775623, 4.942263, 14.150738], [3.558076, 6.509446, 15.271508], [1.770555, 8.097369, 15.810192], [1.770497, 5.667752, 16.693807], [3.56151, 7.315114, 17.530637], [5.377619, 4.039752, -0.002203], [7.162376, 5.629713, 0.771256], [1.814535, 7.251874, 1.611022], [1.780736, 4.833556, 2.478167], [7.161685, 6.444094, 3.056959], [7.159023, 4.180282, 4.207239], [3.56731, 6.47495, 13.017305], [1.778722, 8.064916, 12.493189], [1.778627, 5.630721, 11.604287], [3.568439, 7.27492, 10.762431], [7.146163, 4.861177, 10.01637], [1.784269, 6.462489, 9.207339], [3.5713, 8.070687, 8.391548], [7.147703, 5.664519, 7.638501], [1.801123, 7.278569, 6.797602], [1.772355, 4.863304, 5.92685], [7.152785, 6.464946, 5.351274], [7.126869, 1.66684, 4.20831]]}}, {"cell": "clean Σ9(221) tilt boundary", "dft_version": "0.2.0", "k_mesh": [4, 4, 2], "energy_eV": -636592.3994712739, "stress_GPa": [[0.9708, -0.0, -0.0], [-0.0, -0.3315, -0.0619], [-0.0, -0.0619, -0.0917]], "total_site_moment_bohr_magnetons": 0.0, "start_made_by": "relaxation in the learned potential PET-OMat", "start_angstrom": {"symbols": ["Cu", "Cu", "Cu", "Cu", "Cu", "Cu", "Cu", "Cu", "Cu", "Cu", "Cu", "Cu", "Cu", "Cu", "Cu", "Cu", "Cu", "Cu", "Cu", "Cu", "Cu", "Cu", "Cu", "Cu", "Cu", "Cu", "Cu", "Cu", "Cu", "Cu", "Cu", "Cu", "Cu", "Cu", "Cu", "Cu", "Cu", "Cu", "Cu", "Cu", "Cu", "Cu", "Cu", "Cu", "Cu", "Cu", "Cu", "Cu", "Cu", "Cu", "Cu", "Cu", "Cu", "Cu", "Cu", "Cu", "Cu", "Cu", "Cu", "Cu", "Cu", "Cu", "Cu", "Cu", "Cu", "Cu", "Cu", "Cu", "Cu", "Cu", "Cu", "Cu", "Cu", "Cu", "Cu", "Cu", "Cu", "Cu", "Cu", "Cu", "Cu", "Cu", "Cu", "Cu", "Cu", "Cu", "Cu", "Cu", "Cu", "Cu", "Cu", "Cu", "Cu", "Cu", "Cu", "Cu"], "cell": [[7.587539, -0.0, -0.0], [-0.0, 7.587539, -0.0], [-0.0, 2.402721, 19.598203]], "positions": [[5.68812, 9.375625, 15.15162], [6.95271, 3.921961, 15.783178], [5.68812, 6.052104, 16.300645], [6.95271, 8.132839, 16.919518], [5.68812, 2.650113, 17.546011], [6.95271, 4.77967, 18.116128], [5.68812, 6.873918, 18.711357], [6.95271, 8.972831, 19.317715], [0.629761, 1.107482, 0.306869], [1.894351, 3.206395, 0.913228], [0.629761, 5.300643, 1.508456], [1.894351, 7.430201, 2.078573], [0.629761, 1.947474, 2.705067], [1.894351, 4.02821, 3.323939], [0.629761, 6.158352, 3.841406], [1.894351, 0.704688, 4.472964], [6.95271, 7.332763, 14.467547], [6.95271, 3.095107, 13.490438], [5.68812, 5.159107, 13.942937], [0.629761, 6.926762, 12.363475], [6.95271, 8.973816, 11.868933], [0.629761, 3.618457, 11.425226], [6.95271, 5.651525, 10.679329], [0.629761, 7.741264, 10.023437], [6.95271, 2.33905, 9.601147], [0.629761, 4.428788, 8.945255], [6.95271, 6.461857, 8.199358], [0.629761, 1.106497, 7.755652], [6.95271, 3.153552, 7.26111], [1.894351, 4.921206, 5.681647], [0.629761, 6.985206, 6.134146], [0.629761, 2.74755, 5.157038], [0.629761, 9.375625, 15.15162], [1.894351, 3.921961, 15.783178], [0.629761, 6.052104, 16.300645], [1.894351, 8.132839, 16.919518], [0.629761, 2.650113, 17.546011], [1.894351, 4.77967, 18.116128], [0.629761, 6.873918, 18.711357], [1.894351, 8.972831, 19.317715], [3.15894, 1.107482, 0.306869], [4.42353, 3.206395, 0.913228], [3.15894, 5.300643, 1.508456], [4.42353, 7.430201, 2.078573], [3.15894, 1.947474, 2.705067], [4.42353, 4.02821, 3.323939], [3.15894, 6.158352, 3.841406], [4.42353, 0.704688, 4.472964], [1.894351, 7.332763, 14.467547], [1.894351, 3.095107, 13.490438], [0.629761, 5.159107, 13.942937], [3.15894, 6.926762, 12.363475], [1.894351, 8.973816, 11.868933], [3.15894, 3.618457, 11.425226], [1.894351, 5.651525, 10.679329], [3.15894, 7.741264, 10.023437], [1.894351, 2.33905, 9.601147], [3.15894, 4.428788, 8.945255], [1.894351, 6.461857, 8.199358], [3.15894, 1.106497, 7.755652], [1.894351, 3.153552, 7.26111], [4.42353, 4.921206, 5.681647], [3.15894, 6.985206, 6.134146], [3.15894, 2.74755, 5.157038], [3.15894, 9.375625, 15.15162], [4.42353, 3.921961, 15.783178], [3.15894, 6.052104, 16.300645], [4.42353, 8.132839, 16.919518], [3.15894, 2.650113, 17.546011], [4.42353, 4.77967, 18.116128], [3.15894, 6.873918, 18.711357], [4.42353, 8.972831, 19.317715], [5.68812, 1.107482, 0.306869], [6.95271, 3.206395, 0.913228], [5.68812, 5.300643, 1.508456], [6.95271, 7.430201, 2.078573], [5.68812, 1.947474, 2.705067], [6.95271, 4.02821, 3.323939], [5.68812, 6.158352, 3.841406], [6.95271, 0.704688, 4.472964], [4.42353, 7.332763, 14.467547], [4.42353, 3.095107, 13.490438], [3.15894, 5.159107, 13.942937], [5.68812, 6.926762, 12.363475], [4.42353, 8.973816, 11.868933], [5.68812, 3.618457, 11.425226], [4.42353, 5.651525, 10.679329], [5.68812, 7.741264, 10.023437], [4.42353, 2.33905, 9.601147], [5.68812, 4.428788, 8.945255], [4.42353, 6.461857, 8.199358], [5.68812, 1.106497, 7.755652], [4.42353, 3.153552, 7.26111], [6.95271, 4.921206, 5.681647], [5.68812, 6.985206, 6.134146], [5.68812, 2.74755, 5.157038]]}, "relaxed_by_dft_angstrom": {"symbols": ["Cu", "Cu", "Cu", "Cu", "Cu", "Cu", "Cu", "Cu", "Cu", "Cu", "Cu", "Cu", "Cu", "Cu", "Cu", "Cu", "Cu", "Cu", "Cu", "Cu", "Cu", "Cu", "Cu", "Cu", "Cu", "Cu", "Cu", "Cu", "Cu", "Cu", "Cu", "Cu", "Cu", "Cu", "Cu", "Cu", "Cu", "Cu", "Cu", "Cu", "Cu", "Cu", "Cu", "Cu", "Cu", "Cu", "Cu", "Cu", "Cu", "Cu", "Cu", "Cu", "Cu", "Cu", "Cu", "Cu", "Cu", "Cu", "Cu", "Cu", "Cu", "Cu", "Cu", "Cu", "Cu", "Cu", "Cu", "Cu", "Cu", "Cu", "Cu", "Cu", "Cu", "Cu", "Cu", "Cu", "Cu", "Cu", "Cu", "Cu", "Cu", "Cu", "Cu", "Cu", "Cu", "Cu", "Cu", "Cu", "Cu", "Cu", "Cu", "Cu", "Cu", "Cu", "Cu", "Cu"], "cell": [[7.587539, 0.0, 0.0], [0.0, 7.587539, 0.0], [0.0, 2.402721, 19.598203]], "positions": [[5.68812, 9.375625, 15.15162], [6.95271, 3.921961, 15.783178], [5.68812, 6.052104, 16.300645], [6.95271, 8.132839, 16.919518], [5.68812, 2.650113, 17.546011], [6.95271, 4.77967, 18.116128], [5.68812, 6.873918, 18.711357], [6.95271, 8.972831, 19.317715], [0.629761, 1.107482, 0.306869], [1.894351, 3.206395, 0.913228], [0.629761, 5.300643, 1.508456], [1.894351, 7.430201, 2.078573], [0.629761, 1.947474, 2.705067], [1.894351, 4.02821, 3.323939], [0.629761, 6.158352, 3.841406], [1.894351, 0.704688, 4.472964], [6.95271, 7.332763, 14.467547], [6.95271, 3.095107, 13.490438], [5.68812, 5.159107, 13.942937], [0.629761, 6.926762, 12.363475], [6.95271, 8.973816, 11.868933], [0.629761, 3.618457, 11.425226], [6.95271, 5.651525, 10.679329], [0.629761, 7.741264, 10.023437], [6.95271, 2.33905, 9.601147], [0.629761, 4.428788, 8.945255], [6.95271, 6.461857, 8.199358], [0.629761, 1.106497, 7.755652], [6.95271, 3.153552, 7.26111], [1.894351, 4.921206, 5.681647], [0.629761, 6.985206, 6.134146], [0.629761, 2.74755, 5.157038], [0.629761, 9.375625, 15.15162], [1.894351, 3.921961, 15.783178], [0.629761, 6.052104, 16.300645], [1.894351, 8.132839, 16.919518], [0.629761, 2.650113, 17.546011], [1.894351, 4.77967, 18.116128], [0.629761, 6.873918, 18.711357], [1.894351, 8.972831, 19.317715], [3.15894, 1.107482, 0.306869], [4.42353, 3.206395, 0.913228], [3.15894, 5.300643, 1.508456], [4.42353, 7.430201, 2.078573], [3.15894, 1.947474, 2.705067], [4.42353, 4.02821, 3.323939], [3.15894, 6.158352, 3.841406], [4.42353, 0.704688, 4.472964], [1.894351, 7.332763, 14.467547], [1.894351, 3.095107, 13.490438], [0.629761, 5.159107, 13.942937], [3.15894, 6.926762, 12.363475], [1.894351, 8.973816, 11.868933], [3.15894, 3.618457, 11.425226], [1.894351, 5.651525, 10.679329], [3.15894, 7.741264, 10.023437], [1.894351, 2.33905, 9.601147], [3.15894, 4.428788, 8.945255], [1.894351, 6.461857, 8.199358], [3.15894, 1.106497, 7.755652], [1.894351, 3.153552, 7.26111], [4.42353, 4.921206, 5.681647], [3.15894, 6.985206, 6.134146], [3.15894, 2.74755, 5.157038], [3.15894, 9.375625, 15.15162], [4.42353, 3.921961, 15.783178], [3.15894, 6.052104, 16.300645], [4.42353, 8.132839, 16.919518], [3.15894, 2.650113, 17.546011], [4.42353, 4.77967, 18.116128], [3.15894, 6.873918, 18.711357], [4.42353, 8.972831, 19.317715], [5.68812, 1.107482, 0.306869], [6.95271, 3.206395, 0.913228], [5.68812, 5.300643, 1.508456], [6.95271, 7.430201, 2.078573], [5.68812, 1.947474, 2.705067], [6.95271, 4.02821, 3.323939], [5.68812, 6.158352, 3.841406], [6.95271, 0.704688, 4.472964], [4.42353, 7.332763, 14.467547], [4.42353, 3.095107, 13.490438], [3.15894, 5.159107, 13.942937], [5.68812, 6.926762, 12.363475], [4.42353, 8.973816, 11.868933], [5.68812, 3.618457, 11.425226], [4.42353, 5.651525, 10.679329], [5.68812, 7.741264, 10.023437], [4.42353, 2.33905, 9.601147], [5.68812, 4.428788, 8.945255], [4.42353, 6.461857, 8.199358], [5.68812, 1.106497, 7.755652], [4.42353, 3.153552, 7.26111], [6.95271, 4.921206, 5.681647], [5.68812, 6.985206, 6.134146], [5.68812, 2.74755, 5.157038]]}}, {"cell": "Σ9(221) tilt boundary with one F", "site": "in place of one Cu, 0.6 Å from site 3, with like sites only 2.53 Å apart, 3 neighbours at 2.03–2.17 Å and the next at 2.60", "energy_from_the_grain_eV": -0.799, "k_mesh": [4, 4, 2], "energy_eV": -630769.4879768871, "stress_GPa": [[0.7851, -0.0, -0.0], [-0.0, -0.1315, 0.3725], [-0.0, 0.3725, -0.1862]], "total_site_moment_bohr_magnetons": 0.0, "start_made_by": "relaxation in the learned potential PET-OMat", "start_angstrom": {"symbols": ["Cu", "Cu", "Cu", "Cu", "Cu", "Cu", "Cu", "Cu", "Cu", "Cu", "Cu", "Cu", "Cu", "Cu", "Cu", "Cu", "Cu", "Cu", "Cu", "Cu", "Cu", "Cu", "Cu", "Cu", "Cu", "Cu", "Cu", "Cu", "Cu", "Cu", "Cu", "Cu", "Cu", "Cu", "Cu", "Cu", "Cu", "Cu", "Cu", "Cu", "Cu", "Cu", "Cu", "Cu", "Cu", "Cu", "Cu", "Cu", "Cu", "Cu", "Cu", "Cu", "Cu", "Cu", "Cu", "Cu", "Cu", "Cu", "Cu", "Cu", "Cu", "Cu", "Cu", "Cu", "Cu", "Cu", "Cu", "Cu", "Cu", "Cu", "Cu", "Cu", "Cu", "Cu", "Cu", "Cu", "Cu", "Cu", "Cu", "Cu", "Cu", "Cu", "Cu", "Cu", "F", "Cu", "Cu", "Cu", "Cu", "Cu", "Cu", "Cu", "Cu", "Cu", "Cu", "Cu"], "cell": [[7.587539, 0.0, 0.0], [0.0, 7.587539, 0.0], [0.0, 2.402721, 19.598203]], "positions": [[5.695413, 9.33554, 15.174863], [6.954712, 3.894008, 15.764913], [5.695131, 5.988847, 16.30768], [6.954711, 8.090952, 16.932646], [5.6865, 2.62755, 17.538926], [6.954819, 4.745935, 18.116664], [5.68827, 6.841235, 18.718143], [6.952556, 8.951068, 19.315106], [0.630705, 1.086977, 0.30327], [1.895599, 3.18781, 0.916411], [0.630705, 5.285924, 1.510107], [1.896588, 7.422418, 2.073939], [0.630705, 1.942203, 2.704908], [1.896373, 4.020067, 3.330652], [0.630705, 6.164807, 3.833272], [1.895047, 0.713034, 4.468477], [6.942835, 7.27176, 14.505742], [6.965353, 3.066081, 13.497207], [5.671784, 5.110647, 13.844216], [0.630705, 7.025599, 12.395658], [6.961454, 9.040344, 11.793215], [0.630705, 3.677857, 11.437255], [6.959458, 5.747374, 10.70537], [0.630705, 7.802955, 9.996731], [6.941162, 2.398886, 9.582109], [0.630705, 4.493344, 8.981993], [6.956728, 6.497605, 8.189878], [0.630705, 1.162718, 7.718508], [6.956412, 3.229858, 7.276033], [1.895802, 4.946598, 5.660789], [0.630705, 7.005584, 6.130014], [0.630705, 2.751682, 5.176837], [0.630705, 9.321295, 15.144283], [1.894237, 3.894008, 15.764913], [0.630705, 6.004335, 16.307294], [1.894238, 8.090952, 16.932646], [0.630705, 2.619965, 17.533798], [1.894129, 4.745935, 18.116664], [0.630705, 6.843296, 18.719168], [1.896392, 8.951068, 19.315106], [3.160971, 1.090098, 0.304817], [4.424474, 3.186869, 0.913697], [3.160522, 5.285049, 1.51223], [4.424474, 7.422531, 2.074662], [3.160331, 1.944154, 2.709206], [4.424474, 4.020296, 3.336978], [3.161881, 6.163171, 3.839003], [4.424474, 0.712753, 4.468125], [1.906113, 7.27176, 14.505742], [1.883595, 3.066081, 13.497207], [0.630705, 5.1546, 13.902657], [3.14978, 7.015109, 12.380321], [1.887494, 9.040344, 11.793215], [3.137108, 3.730318, 11.43775], [1.88949, 5.747374, 10.70537], [3.156519, 7.790035, 9.99216], [1.907787, 2.398886, 9.582109], [3.161155, 4.484503, 8.984852], [1.892221, 6.497605, 8.189878], [3.164772, 1.162917, 7.739872], [1.892536, 3.229858, 7.276033], [4.424474, 4.940864, 5.681415], [3.161328, 7.011669, 6.135152], [3.161911, 2.747921, 5.190505], [3.153535, 9.33554, 15.174863], [4.424474, 3.879224, 15.713057], [3.153817, 5.988847, 16.30768], [4.424474, 8.09215, 16.936123], [3.162448, 2.62755, 17.538926], [4.424474, 4.742356, 18.099143], [3.160679, 6.841235, 18.718143], [4.424474, 8.950643, 19.316949], [5.687978, 1.090098, 0.304817], [6.95335, 3.18781, 0.916411], [5.688427, 5.285049, 1.51223], [6.952361, 7.422418, 2.073939], [5.688618, 1.944154, 2.709206], [6.952575, 4.020067, 3.330652], [5.687068, 6.163171, 3.839003], [6.953902, 0.713034, 4.468477], [4.424474, 7.221479, 14.559974], [4.424474, 2.973716, 13.408239], [3.177164, 5.110647, 13.844216], [5.699168, 7.015109, 12.380321], [4.424474, 8.802447, 12.380608], [5.711841, 3.730318, 11.43775], [4.424474, 5.735333, 10.702717], [5.692429, 7.790035, 9.99216], [4.424474, 2.379327, 9.678166], [5.687794, 4.484503, 8.984852], [4.424474, 6.503004, 8.20229], [5.684176, 1.162917, 7.739872], [4.424474, 3.217826, 7.303215], [6.953147, 4.946598, 5.660789], [5.687621, 7.011669, 6.135152], [5.687038, 2.747921, 5.190505]]}, "relaxed_by_dft_angstrom": {"symbols": ["Cu", "Cu", "Cu", "Cu", "Cu", "Cu", "Cu", "Cu", "Cu", "Cu", "Cu", "Cu", "Cu", "Cu", "Cu", "Cu", "Cu", "Cu", "Cu", "Cu", "Cu", "Cu", "Cu", "Cu", "Cu", "Cu", "Cu", "Cu", "Cu", "Cu", "Cu", "Cu", "Cu", "Cu", "Cu", "Cu", "Cu", "Cu", "Cu", "Cu", "Cu", "Cu", "Cu", "Cu", "Cu", "Cu", "Cu", "Cu", "Cu", "Cu", "Cu", "Cu", "Cu", "Cu", "Cu", "Cu", "Cu", "Cu", "Cu", "Cu", "Cu", "Cu", "Cu", "Cu", "Cu", "Cu", "Cu", "Cu", "Cu", "Cu", "Cu", "Cu", "Cu", "Cu", "Cu", "Cu", "Cu", "Cu", "Cu", "Cu", "Cu", "Cu", "Cu", "Cu", "F", "Cu", "Cu", "Cu", "Cu", "Cu", "Cu", "Cu", "Cu", "Cu", "Cu", "Cu"], "cell": [[7.587539, 0.0, 0.0], [0.0, 7.587539, 0.0], [0.0, 2.402721, 19.598203]], "positions": [[5.698741, 9.340282, 15.175794], [6.955929, 3.89347, 15.76343], [5.694399, 5.985176, 16.307839], [6.955147, 8.09452, 16.931334], [5.686944, 2.628801, 17.535643], [6.953481, 4.747019, 18.121514], [5.68752, 6.842677, 18.713746], [6.952437, 8.953837, 19.315889], [0.630705, 1.08407, 0.300829], [1.895426, 3.187103, 0.91686], [0.630705, 5.285493, 1.509156], [1.896521, 7.421907, 2.07633], [0.630705, 1.93832, 2.701971], [1.897513, 4.021564, 3.326077], [0.630705, 6.16616, 3.836929], [1.894639, 0.709216, 4.468538], [6.94327, 7.26095, 14.521002], [6.967, 3.076642, 13.493116], [5.669366, 5.109615, 13.854502], [0.630705, 7.034133, 12.403903], [6.958447, 9.048125, 11.7931], [0.630705, 3.677716, 11.424054], [6.959056, 5.750342, 10.701341], [0.630705, 7.8102, 10.007955], [6.938809, 2.402678, 9.579194], [0.630705, 4.492381, 8.978211], [6.956451, 6.508325, 8.203093], [0.630705, 1.160456, 7.736137], [6.958549, 3.222133, 7.268363], [1.895787, 4.943412, 5.652918], [0.630705, 7.00375, 6.137771], [0.630705, 2.756698, 5.159983], [0.630705, 9.323217, 15.139853], [1.893019, 3.89347, 15.76343], [0.630705, 6.001675, 16.319563], [1.893802, 8.09452, 16.931334], [0.630705, 2.62201, 17.530224], [1.895467, 4.747019, 18.121514], [0.630705, 6.847441, 18.71983], [1.896511, 8.953837, 19.315889], [3.161205, 1.088422, 0.303303], [4.424474, 3.184244, 0.912412], [3.160434, 5.283705, 1.506175], [4.424474, 7.420532, 2.074683], [3.160356, 1.940255, 2.707941], [4.424474, 4.022304, 3.328784], [3.161055, 6.164213, 3.838208], [4.424474, 0.707699, 4.465738], [1.905679, 7.26095, 14.521002], [1.881949, 3.076642, 13.493116], [0.630705, 5.159169, 13.918862], [3.139647, 7.00969, 12.379202], [1.890502, 9.048125, 11.7931], [3.135512, 3.732245, 11.423894], [1.889892, 5.750342, 10.701341], [3.15708, 7.79731, 9.99637], [1.91014, 2.402678, 9.579194], [3.160444, 4.486027, 8.976384], [1.892498, 6.508325, 8.203093], [3.165913, 1.162222, 7.745435], [1.890399, 3.222133, 7.268363], [4.424474, 4.936438, 5.665918], [3.162514, 7.004643, 6.139057], [3.161565, 2.75137, 5.177156], [3.150207, 9.340282, 15.175794], [4.424474, 3.871911, 15.707084], [3.15455, 5.985176, 16.307839], [4.424474, 8.095173, 16.932099], [3.162004, 2.628801, 17.535643], [4.424474, 4.743373, 18.097609], [3.161428, 6.842677, 18.713746], [4.424474, 8.953365, 19.314671], [5.687744, 1.088422, 0.303303], [6.953522, 3.187103, 0.91686], [5.688515, 5.283705, 1.506175], [6.952428, 7.421907, 2.07633], [5.688592, 1.940255, 2.707941], [6.951436, 4.021564, 3.326077], [5.687894, 6.164213, 3.838208], [6.95431, 0.709216, 4.468538], [4.424474, 7.219108, 14.570243], [4.424474, 2.972628, 13.390829], [3.179583, 5.109615, 13.854502], [5.709301, 7.00969, 12.379202], [4.424474, 8.754062, 12.46882], [5.713436, 3.732245, 11.423894], [4.424474, 5.735552, 10.697027], [5.691869, 7.79731, 9.99637], [4.424474, 2.384963, 9.664751], [5.688505, 4.486027, 8.976384], [4.424474, 6.513651, 8.215195], [5.683036, 1.162222, 7.745435], [4.424474, 3.21539, 7.29221], [6.953162, 4.943412, 5.652918], [5.686434, 7.004643, 6.139057], [5.687384, 2.75137, 5.177156]]}}, {"cell": "Σ9(221) tilt boundary with one F", "site": "interstitial, with like sites only 2.52 Å apart, 8 neighbours at 2.07–2.43 Å and the next at 3.16", "energy_from_the_grain_eV": -0.753, "k_mesh": [4, 4, 2], "energy_eV": -637400.6151714362, "stress_GPa": [[-0.1037, -0.0, -0.0], [-0.0, -1.6516, 0.0458], [-0.0, 0.0458, -1.9279]], "total_site_moment_bohr_magnetons": 0.0, "start_made_by": "relaxation in the learned potential PET-OMat", "start_angstrom": {"symbols": ["Cu", "Cu", "Cu", "Cu", "Cu", "Cu", "Cu", "Cu", "Cu", "Cu", "Cu", "Cu", "Cu", "Cu", "Cu", "Cu", "Cu", "Cu", "Cu", "Cu", "Cu", "Cu", "Cu", "Cu", "Cu", "Cu", "Cu", "Cu", "Cu", "Cu", "Cu", "Cu", "Cu", "Cu", "Cu", "Cu", "Cu", "Cu", "Cu", "Cu", "Cu", "Cu", "Cu", "Cu", "Cu", "Cu", "Cu", "Cu", "Cu", "Cu", "Cu", "Cu", "Cu", "Cu", "Cu", "Cu", "Cu", "Cu", "Cu", "Cu", "Cu", "Cu", "Cu", "Cu", "Cu", "Cu", "Cu", "Cu", "Cu", "Cu", "Cu", "Cu", "Cu", "Cu", "Cu", "Cu", "Cu", "Cu", "Cu", "Cu", "Cu", "Cu", "Cu", "Cu", "Cu", "Cu", "Cu", "Cu", "Cu", "Cu", "Cu", "Cu", "Cu", "Cu", "Cu", "Cu", "F"], "cell": [[7.587539, 0.0, 0.0], [0.0, 7.587539, 0.0], [0.0, 2.402721, 19.598203]], "positions": [[5.6797, 9.374694, 15.148885], [6.945916, 3.9251, 15.785937], [5.68072, 6.052291, 16.300691], [6.944039, 8.137245, 16.914913], [5.680746, 2.652463, 17.531639], [6.946323, 4.783646, 18.107691], [5.681112, 6.877685, 18.691085], [6.944034, 8.980938, 19.302368], [0.620934, 1.112501, 0.297637], [1.880694, 3.215895, 0.886561], [0.620934, 5.319213, 1.4887], [1.886063, 7.437675, 2.062557], [0.620934, 1.957684, 2.688598], [1.869573, 4.050495, 3.278004], [0.620934, 6.173401, 3.835946], [1.885757, 0.711511, 4.448009], [6.946069, 7.332198, 14.484541], [6.945874, 3.098384, 13.50672], [5.679739, 5.154553, 13.957273], [0.620934, 6.936279, 12.385997], [6.944354, 8.969093, 11.902273], [0.620934, 3.605232, 11.449808], [6.9501, 5.641326, 10.728992], [0.620934, 7.735978, 10.045624], [6.950927, 2.339815, 9.641295], [0.620934, 4.41916, 8.978351], [6.95244, 6.440325, 8.230197], [0.620934, 1.117434, 7.771655], [6.930944, 3.159471, 7.271392], [1.865844, 4.922291, 5.673708], [0.620934, 7.006688, 6.14016], [0.620934, 2.741502, 5.165048], [0.620934, 9.376206, 15.154092], [1.88349, 3.9251, 15.785937], [0.620934, 6.053512, 16.300316], [1.885368, 8.137245, 16.914913], [0.620934, 2.654491, 17.540126], [1.883083, 4.783646, 18.107691], [0.620934, 6.883659, 18.69822], [1.885372, 8.980938, 19.302368], [3.147391, 1.111944, 0.279257], [4.414703, 3.211992, 0.874361], [3.145698, 5.306524, 1.471327], [4.414703, 7.415085, 2.014031], [3.142378, 1.962555, 2.655641], [4.414703, 4.048738, 3.253302], [3.13588, 6.149612, 3.817634], [4.414703, 0.624881, 4.279479], [1.883338, 7.332198, 14.484541], [1.883532, 3.098384, 13.50672], [0.620934, 5.160049, 13.943328], [3.14757, 6.926018, 12.404392], [1.885053, 8.969093, 11.902273], [3.149096, 3.6066, 11.458459], [1.879307, 5.641326, 10.728992], [3.155175, 7.708091, 10.095918], [1.87848, 2.339815, 9.641295], [3.135537, 4.421972, 9.016385], [1.876967, 6.440325, 8.230197], [3.080305, 1.058304, 7.918185], [1.898462, 3.159471, 7.271392], [4.414703, 4.941748, 5.628905], [3.109117, 6.938, 6.151674], [3.102505, 2.866001, 5.041585], [3.149706, 9.374694, 15.148885], [4.414703, 3.922878, 15.786449], [3.148686, 6.052291, 16.300691], [4.414703, 8.135359, 16.910837], [3.148661, 2.652463, 17.531639], [4.414703, 4.782039, 18.101521], [3.148295, 6.877685, 18.691085], [4.414703, 8.97414, 19.286375], [5.682016, 1.111944, 0.279257], [6.948712, 3.215895, 0.886561], [5.683709, 5.306524, 1.471327], [6.943343, 7.437675, 2.062557], [5.687029, 1.962555, 2.655641], [6.959833, 4.050495, 3.278004], [5.693526, 6.149612, 3.817634], [6.94365, 0.711511, 4.448009], [4.414703, 7.329743, 14.487379], [4.414703, 3.101049, 13.508308], [3.149667, 5.154553, 13.957273], [5.681836, 6.926018, 12.404392], [4.414703, 8.966758, 11.914757], [5.680311, 3.6066, 11.458459], [4.414703, 5.633116, 10.742988], [5.674232, 7.708091, 10.095918], [4.414703, 2.328079, 9.640721], [5.69387, 4.421972, 9.016385], [4.414703, 6.425026, 8.226301], [5.749101, 1.058304, 7.918185], [4.414703, 3.293757, 7.330043], [6.963563, 4.922291, 5.673708], [5.720289, 6.938, 6.151674], [5.726901, 2.866001, 5.041585], [4.414703, 1.3889, 6.219752]]}, "relaxed_by_dft_angstrom": {"symbols": ["Cu", "Cu", "Cu", "Cu", "Cu", "Cu", "Cu", "Cu", "Cu", "Cu", "Cu", "Cu", "Cu", "Cu", "Cu", "Cu", "Cu", "Cu", "Cu", "Cu", "Cu", "Cu", "Cu", "Cu", "Cu", "Cu", "Cu", "Cu", "Cu", "Cu", "Cu", "Cu", "Cu", "Cu", "Cu", "Cu", "Cu", "Cu", "Cu", "Cu", "Cu", "Cu", "Cu", "Cu", "Cu", "Cu", "Cu", "Cu", "Cu", "Cu", "Cu", "Cu", "Cu", "Cu", "Cu", "Cu", "Cu", "Cu", "Cu", "Cu", "Cu", "Cu", "Cu", "Cu", "Cu", "Cu", "Cu", "Cu", "Cu", "Cu", "Cu", "Cu", "Cu", "Cu", "Cu", "Cu", "Cu", "Cu", "Cu", "Cu", "Cu", "Cu", "Cu", "Cu", "Cu", "Cu", "Cu", "Cu", "Cu", "Cu", "Cu", "Cu", "Cu", "Cu", "Cu", "Cu", "F"], "cell": [[7.587539, 0.0, 0.0], [0.0, 7.587539, 0.0], [0.0, 2.402721, 19.598203]], "positions": [[5.679447, 9.378891, 15.148076], [6.945222, 3.92528, 15.78339], [5.680566, 6.052034, 16.305355], [6.943296, 8.141805, 16.916309], [5.680469, 2.654108, 17.529853], [6.945913, 4.78507, 18.109792], [5.680788, 6.878981, 18.691744], [6.944077, 8.982175, 19.30255], [0.620934, 1.110047, 0.294414], [1.881833, 3.212177, 0.888823], [0.620934, 5.315771, 1.483348], [1.885953, 7.43512, 2.063542], [0.620934, 1.950775, 2.68807], [1.868959, 4.048557, 3.274525], [0.620934, 6.171778, 3.83349], [1.881147, 0.700971, 4.445652], [6.945918, 7.328923, 14.494324], [6.945558, 3.103865, 13.502484], [5.679781, 5.160807, 13.965128], [0.620934, 6.944261, 12.390485], [6.943918, 8.975897, 11.892007], [0.620934, 3.605541, 11.440088], [6.949518, 5.647452, 10.728725], [0.620934, 7.741357, 10.047926], [6.9524, 2.340255, 9.633112], [0.620934, 4.424279, 8.981328], [6.952087, 6.44879, 8.243899], [0.620934, 1.116581, 7.768133], [6.934431, 3.166196, 7.273514], [1.862497, 4.912052, 5.657529], [0.620934, 6.994999, 6.144473], [0.620934, 2.73613, 5.160694], [0.620934, 9.379476, 15.153263], [1.884184, 3.92528, 15.78339], [0.620934, 6.05306, 16.30374], [1.88611, 8.141805, 16.916309], [0.620934, 2.656031, 17.536611], [1.883493, 4.78507, 18.109792], [0.620934, 6.884199, 18.697181], [1.88533, 8.982175, 19.30255], [3.147531, 1.109459, 0.279281], [4.414703, 3.20898, 0.877836], [3.146092, 5.303961, 1.470799], [4.414703, 7.413063, 2.018202], [3.14281, 1.957285, 2.66003], [4.414703, 4.046251, 3.254224], [3.136005, 6.149545, 3.821035], [4.414703, 0.61843, 4.285179], [1.883489, 7.328923, 14.494324], [1.883849, 3.103865, 13.502484], [0.620934, 5.164115, 13.949623], [3.148257, 6.933527, 12.40746], [1.885489, 8.975897, 11.892007], [3.149295, 3.606475, 11.447817], [1.879888, 5.647452, 10.728725], [3.155517, 7.713677, 10.095884], [1.877007, 2.340255, 9.633112], [3.135849, 4.424739, 9.01621], [1.87732, 6.44879, 8.243899], [3.080341, 1.061104, 7.914476], [1.894975, 3.166196, 7.273514], [4.414703, 4.932744, 5.623043], [3.103306, 6.916793, 6.160541], [3.097322, 2.862299, 5.03898], [3.14996, 9.378891, 15.148076], [4.414703, 3.923074, 15.78393], [3.148841, 6.052034, 16.305355], [4.414703, 8.139157, 16.91195], [3.148937, 2.654108, 17.529853], [4.414703, 4.783158, 18.10397], [3.148619, 6.878981, 18.691744], [4.414703, 8.975923, 19.288471], [5.681876, 1.109459, 0.279281], [6.947574, 3.212177, 0.888823], [5.683314, 5.303961, 1.470799], [6.943454, 7.43512, 2.063542], [5.686597, 1.957285, 2.66003], [6.960448, 4.048557, 3.274525], [5.693401, 6.149545, 3.821035], [6.94826, 0.700971, 4.445652], [4.414703, 7.327476, 14.496428], [4.414703, 3.108998, 13.5036], [3.149625, 5.160807, 13.965128], [5.68115, 6.933527, 12.40746], [4.414703, 8.975184, 11.906112], [5.680111, 3.606475, 11.447817], [4.414703, 5.636303, 10.743249], [5.673889, 7.713677, 10.095884], [4.414703, 2.330212, 9.63548], [5.693557, 4.424739, 9.01621], [4.414703, 6.431495, 8.245449], [5.749066, 1.061104, 7.914476], [4.414703, 3.288778, 7.329982], [6.96691, 4.912052, 5.657529], [5.726101, 6.916793, 6.160541], [5.732085, 2.862299, 5.03898], [4.414703, 1.377542, 6.213824]]}}, {"cell": "Σ9(221) tilt boundary with one F", "site": "in place of one Cu, 0.6 Å from site 4, with like sites only 2.53 Å apart, 3 neighbours at 2.04–2.19 Å and the next at 2.47", "energy_from_the_grain_eV": -0.746, "k_mesh": [4, 4, 2], "energy_eV": -630769.4348377351, "stress_GPa": [[0.8782, -0.0, -0.0], [-0.0, -0.4562, -0.4925], [-0.0, -0.4925, -0.1309]], "total_site_moment_bohr_magnetons": 0.0, "start_made_by": "relaxation in the learned potential PET-OMat", "start_angstrom": {"symbols": ["Cu", "Cu", "Cu", "Cu", "Cu", "Cu", "Cu", "Cu", "Cu", "Cu", "Cu", "Cu", "Cu", "Cu", "Cu", "Cu", "Cu", "Cu", "Cu", "Cu", "Cu", "Cu", "Cu", "Cu", "Cu", "Cu", "Cu", "Cu", "Cu", "Cu", "Cu", "Cu", "Cu", "Cu", "Cu", "Cu", "Cu", "Cu", "Cu", "Cu", "Cu", "Cu", "Cu", "Cu", "Cu", "Cu", "Cu", "Cu", "Cu", "Cu", "Cu", "Cu", "Cu", "Cu", "Cu", "Cu", "Cu", "Cu", "Cu", "Cu", "Cu", "F", "Cu", "Cu", "Cu", "Cu", "Cu", "Cu", "Cu", "Cu", "Cu", "Cu", "Cu", "Cu", "Cu", "Cu", "Cu", "Cu", "Cu", "Cu", "Cu", "Cu", "Cu", "Cu", "Cu", "Cu", "Cu", "Cu", "Cu", "Cu", "Cu", "Cu", "Cu", "Cu", "Cu", "Cu"], "cell": [[7.587539, 0.0, 0.0], [0.0, 7.587539, 0.0], [0.0, 2.402721, 19.598203]], "positions": [[5.689666, 9.370142, 15.152215], [6.953497, 3.919429, 15.774869], [5.688882, 6.031939, 16.307696], [6.952842, 8.117046, 16.926446], [5.688438, 2.635232, 17.542439], [6.953225, 4.754804, 18.116972], [5.688736, 6.84554, 18.71885], [6.951512, 8.944528, 19.316338], [0.630705, 1.077532, 0.300099], [1.892334, 3.166348, 0.915104], [0.630705, 5.260251, 1.500775], [1.891793, 7.396533, 2.068455], [0.630705, 1.896023, 2.718146], [1.905441, 3.973896, 3.316608], [0.630705, 6.112417, 3.825435], [1.891327, 0.630109, 4.480556], [6.953001, 7.31934, 14.500692], [6.954075, 3.105031, 13.493429], [5.687491, 5.173274, 13.90728], [0.630705, 7.014873, 12.394009], [6.954011, 9.037759, 11.834862], [0.630705, 3.67222, 11.427586], [6.954097, 5.726824, 10.726138], [0.630705, 7.804847, 10.020686], [6.955149, 2.390003, 9.575102], [0.630705, 4.508073, 8.972366], [6.946919, 6.530413, 8.233188], [0.630705, 1.133235, 7.708664], [6.965366, 3.218812, 7.282377], [1.888974, 4.872892, 5.606505], [0.630705, 6.913971, 6.153852], [0.630705, 2.689273, 5.18253], [0.630705, 9.369972, 15.150759], [1.895451, 3.919429, 15.774869], [0.630705, 6.032371, 16.306822], [1.896106, 8.117046, 16.926446], [0.630705, 2.63254, 17.540313], [1.895723, 4.754804, 18.116972], [0.630705, 6.846402, 18.711261], [1.897437, 8.944528, 19.316338], [3.160696, 1.077219, 0.310769], [4.424474, 3.167649, 0.920821], [3.164683, 5.25685, 1.511464], [4.424474, 7.393551, 2.079468], [3.161952, 1.905908, 2.716545], [4.424474, 3.980534, 3.370566], [3.160054, 6.119043, 3.819932], [4.424474, 0.640042, 4.479936], [1.895947, 7.31934, 14.500692], [1.894874, 3.105031, 13.493429], [0.630705, 5.174095, 13.9138], [3.163465, 7.022785, 12.391536], [1.894938, 9.037759, 11.834862], [3.161148, 3.669302, 11.429275], [1.894852, 5.726824, 10.726138], [3.150768, 7.821145, 10.010612], [1.8938, 2.390003, 9.575102], [3.153076, 4.497472, 8.996503], [1.902029, 6.530413, 8.233188], [3.177511, 1.181289, 7.652836], [1.883583, 3.218812, 7.282377], [4.424474, 5.101894, 6.204778], [3.148872, 6.926374, 6.14192], [3.141293, 2.652785, 5.174135], [3.159282, 9.370142, 15.152215], [4.424474, 3.919176, 15.772186], [3.160067, 6.031939, 16.307696], [4.424474, 8.117207, 16.928561], [3.16051, 2.635232, 17.542439], [4.424474, 4.754713, 18.118608], [3.160213, 6.84554, 18.71885], [4.424474, 8.946146, 19.319307], [5.688252, 1.077219, 0.310769], [6.956614, 3.166348, 0.915104], [5.684265, 5.25685, 1.511464], [6.957156, 7.396533, 2.068455], [5.686997, 1.905908, 2.716545], [6.943507, 3.973896, 3.316608], [5.688894, 6.119043, 3.819932], [6.957622, 0.630109, 4.480556], [4.424474, 7.318918, 14.503441], [4.424474, 3.093466, 13.490571], [3.161457, 5.173274, 13.90728], [5.685484, 7.022785, 12.391536], [4.424474, 9.048342, 11.797377], [5.6878, 3.669302, 11.429275], [4.424474, 5.728093, 10.726148], [5.698181, 7.821145, 10.010612], [4.424474, 2.403551, 9.520978], [5.695872, 4.497472, 8.996503], [4.424474, 6.586038, 8.290353], [5.671437, 1.181289, 7.652836], [4.424474, 3.311543, 7.195324], [6.959975, 4.872892, 5.606505], [5.700077, 6.926374, 6.14192], [5.707655, 2.652785, 5.174135]]}, "relaxed_by_dft_angstrom": {"symbols": ["Cu", "Cu", "Cu", "Cu", "Cu", "Cu", "Cu", "Cu", "Cu", "Cu", "Cu", "Cu", "Cu", "Cu", "Cu", "Cu", "Cu", "Cu", "Cu", "Cu", "Cu", "Cu", "Cu", "Cu", "Cu", "Cu", "Cu", "Cu", "Cu", "Cu", "Cu", "Cu", "Cu", "Cu", "Cu", "Cu", "Cu", "Cu", "Cu", "Cu", "Cu", "Cu", "Cu", "Cu", "Cu", "Cu", "Cu", "Cu", "Cu", "Cu", "Cu", "Cu", "Cu", "Cu", "Cu", "Cu", "Cu", "Cu", "Cu", "Cu", "Cu", "F", "Cu", "Cu", "Cu", "Cu", "Cu", "Cu", "Cu", "Cu", "Cu", "Cu", "Cu", "Cu", "Cu", "Cu", "Cu", "Cu", "Cu", "Cu", "Cu", "Cu", "Cu", "Cu", "Cu", "Cu", "Cu", "Cu", "Cu", "Cu", "Cu", "Cu", "Cu", "Cu", "Cu", "Cu"], "cell": [[7.587539, 0.0, 0.0], [0.0, 7.587539, 0.0], [0.0, 2.402721, 19.598203]], "positions": [[5.689476, 9.375335, 15.150719], [6.953926, 3.918641, 15.775463], [5.688673, 6.031979, 16.31097], [6.952222, 8.122381, 16.925046], [5.688689, 2.634939, 17.541211], [6.952431, 4.754835, 18.119491], [5.689307, 6.845345, 18.716067], [6.951868, 8.941953, 19.317796], [0.630705, 1.072764, 0.299348], [1.891055, 3.164156, 0.913325], [0.630705, 5.254091, 1.500836], [1.891846, 7.391652, 2.071053], [0.630705, 1.891012, 2.714829], [1.90689, 3.971541, 3.311357], [0.630705, 6.107803, 3.826682], [1.890552, 0.62334, 4.480733], [6.953151, 7.316174, 14.508344], [6.952823, 3.115436, 13.489931], [5.68701, 5.178968, 13.922268], [0.630705, 7.009784, 12.394757], [6.952286, 9.039974, 11.837839], [0.630705, 3.671869, 11.415819], [6.955303, 5.727191, 10.717007], [0.630705, 7.812333, 10.036189], [6.955949, 2.390672, 9.571509], [0.630705, 4.509329, 8.960189], [6.948379, 6.548552, 8.253956], [0.630705, 1.127817, 7.721535], [6.966405, 3.20711, 7.274648], [1.890487, 4.863498, 5.59903], [0.630705, 6.898937, 6.163832], [0.630705, 2.690186, 5.168242], [0.630705, 9.374315, 15.148184], [1.895023, 3.918641, 15.775463], [0.630705, 6.031797, 16.31107], [1.896726, 8.122381, 16.925046], [0.630705, 2.63293, 17.540773], [1.896517, 4.754835, 18.119491], [0.630705, 6.847378, 18.704437], [1.897081, 8.941953, 19.317796], [3.159541, 1.071817, 0.309981], [4.424474, 3.16325, 0.919301], [3.165438, 5.252653, 1.507601], [4.424474, 7.391035, 2.082041], [3.16139, 1.900956, 2.712316], [4.424474, 3.97771, 3.363317], [3.160072, 6.115128, 3.817428], [4.424474, 0.637474, 4.477964], [1.895798, 7.316174, 14.508344], [1.896126, 3.115436, 13.489931], [0.630705, 5.177425, 13.928953], [3.16492, 7.020087, 12.389568], [1.896663, 9.039974, 11.837839], [3.161222, 3.6688, 11.416584], [1.893645, 5.727191, 10.717007], [3.151989, 7.82758, 10.014656], [1.893, 2.390672, 9.571509], [3.149791, 4.495066, 8.9913], [1.900569, 6.548552, 8.253956], [3.180323, 1.18052, 7.657178], [1.882543, 3.20711, 7.274648], [4.424474, 5.150494, 6.291243], [3.13908, 6.923188, 6.141039], [3.140506, 2.65343, 5.157691], [3.159473, 9.375335, 15.150719], [4.424474, 3.917359, 15.772323], [3.160276, 6.031979, 16.31097], [4.424474, 8.120707, 16.928339], [3.16026, 2.634939, 17.541211], [4.424474, 4.754755, 18.12135], [3.159641, 6.845345, 18.716067], [4.424474, 8.945795, 19.32088], [5.689408, 1.071817, 0.309981], [6.957894, 3.164156, 0.913325], [5.683511, 5.252653, 1.507601], [6.957102, 7.391652, 2.071053], [5.687559, 1.900956, 2.712316], [6.942059, 3.971541, 3.311357], [5.688876, 6.115128, 3.817428], [6.958397, 0.62334, 4.480733], [4.424474, 7.319276, 14.507681], [4.424474, 3.101958, 13.484586], [3.161938, 5.178968, 13.922268], [5.684029, 7.020087, 12.389568], [4.424474, 9.052427, 11.791824], [5.687727, 3.6688, 11.416584], [4.424474, 5.728353, 10.714736], [5.696959, 7.82758, 10.014656], [4.424474, 2.410515, 9.513022], [5.699158, 4.495066, 8.9913], [4.424474, 6.590556, 8.30095], [5.668625, 1.18052, 7.657178], [4.424474, 3.311863, 7.177382], [6.958461, 4.863498, 5.59903], [5.709869, 6.923188, 6.141039], [5.708443, 2.65343, 5.157691]]}}, {"cell": "Σ9(221) tilt boundary with one F", "site": "in place of one Cu, 0.8 Å from site 1, with like sites only 2.53 Å apart, 3 neighbours at 2.00–2.09 Å and the next at 2.65", "energy_from_the_grain_eV": -0.743, "k_mesh": [4, 4, 2], "energy_eV": -630769.4310858324, "stress_GPa": [[0.624, -0.0, -0.0], [-0.0, -0.2967, 0.2115], [-0.0, 0.2115, -0.2649]], "total_site_moment_bohr_magnetons": 0.0, "start_made_by": "relaxation in the learned potential PET-OMat", "start_angstrom": {"symbols": ["Cu", "Cu", "Cu", "Cu", "Cu", "Cu", "Cu", "Cu", "Cu", "Cu", "Cu", "Cu", "Cu", "Cu", "Cu", "Cu", "Cu", "Cu", "Cu", "Cu", "Cu", "Cu", "Cu", "Cu", "Cu", "Cu", "Cu", "Cu", "Cu", "Cu", "Cu", "Cu", "Cu", "Cu", "Cu", "Cu", "Cu", "Cu", "Cu", "Cu", "Cu", "Cu", "Cu", "Cu", "Cu", "Cu", "Cu", "Cu", "Cu", "Cu", "Cu", "Cu", "Cu", "Cu", "Cu", "Cu", "Cu", "Cu", "Cu", "Cu", "Cu", "Cu", "F", "Cu", "Cu", "Cu", "Cu", "Cu", "Cu", "Cu", "Cu", "Cu", "Cu", "Cu", "Cu", "Cu", "Cu", "Cu", "Cu", "Cu", "Cu", "Cu", "Cu", "Cu", "Cu", "Cu", "Cu", "Cu", "Cu", "Cu", "Cu", "Cu", "Cu", "Cu", "Cu", "Cu"], "cell": [[7.587539, 0.0, 0.0], [0.0, 7.587539, 0.0], [0.0, 2.402721, 19.598203]], "positions": [[5.689017, 9.376004, 15.155026], [6.953654, 3.91953, 15.7932], [5.689279, 6.061149, 16.304317], [6.953654, 8.142389, 16.921226], [5.688746, 2.6591, 17.555956], [6.953654, 4.792962, 18.121745], [5.691113, 6.89188, 18.714441], [6.953654, 8.991744, 19.325594], [0.632079, 1.126298, 0.316326], [1.894651, 3.237945, 0.914101], [0.627885, 5.32991, 1.513857], [1.901395, 7.451293, 2.100737], [0.632829, 1.982112, 2.70263], [1.887602, 4.082218, 3.329695], [0.639059, 6.182131, 3.867769], [1.864661, 0.75666, 4.441488], [6.953654, 7.334103, 14.455354], [6.953654, 3.08913, 13.48861], [5.688762, 5.146183, 13.966318], [0.632795, 6.87264, 12.35785], [6.953654, 8.928703, 11.897985], [0.635555, 3.566526, 11.418989], [6.953654, 5.593441, 10.672755], [0.633718, 7.688862, 10.040989], [6.953654, 2.301864, 9.628113], [0.631862, 4.368331, 8.929051], [6.953654, 6.415834, 8.196054], [0.619692, 1.06906, 7.811456], [6.953654, 3.095649, 7.247038], [1.903256, 4.978416, 5.765137], [0.605759, 7.006181, 6.14203], [0.629458, 2.799165, 5.137975], [0.630751, 9.376004, 15.155026], [1.89474, 3.920266, 15.794516], [0.630489, 6.061149, 16.304317], [1.89494, 8.142307, 16.924756], [0.631022, 2.6591, 17.555956], [1.895214, 4.794455, 18.123367], [0.628655, 6.89188, 18.714441], [1.895621, 8.99157, 19.330444], [3.159884, 1.128352, 0.316941], [4.425117, 3.237945, 0.914101], [3.159884, 5.330541, 1.521627], [4.418373, 7.451293, 2.100737], [3.159884, 1.992441, 2.69853], [4.432166, 4.082218, 3.329695], [3.159884, 6.170744, 3.895335], [4.455107, 0.75666, 4.441488], [1.895793, 7.333928, 14.459614], [1.896982, 3.087668, 13.491256], [0.631006, 5.146183, 13.966318], [3.159884, 6.873191, 12.358728], [1.896089, 8.931119, 11.893664], [3.159884, 3.564125, 11.414027], [1.896288, 5.589728, 10.672056], [3.159884, 7.675162, 10.037437], [1.904213, 2.282968, 9.600792], [3.159884, 4.382334, 8.915642], [1.882539, 6.394899, 8.187802], [3.159884, 1.005672, 7.809336], [1.904368, 3.087256, 7.237464], [4.416512, 4.978416, 5.765137], [3.159884, 7.69071, 6.000247], [3.159884, 2.874152, 5.099142], [3.159884, 9.375526, 15.157506], [4.425029, 3.920266, 15.794516], [3.159884, 6.061379, 16.307289], [4.424829, 8.142307, 16.924756], [3.159884, 2.659293, 17.556127], [4.424554, 4.794455, 18.123367], [3.159884, 6.894063, 18.716546], [4.424148, 8.99157, 19.330444], [5.687689, 1.126298, 0.316326], [6.953654, 3.227846, 0.91705], [5.691884, 5.32991, 1.513857], [6.953654, 7.451822, 2.091692], [5.686939, 1.982112, 2.70263], [6.953654, 4.06713, 3.320806], [5.680709, 6.182131, 3.867769], [6.953654, 0.740384, 4.478104], [4.423975, 7.333928, 14.459614], [4.422786, 3.087668, 13.491256], [3.159884, 5.147094, 13.969562], [5.686973, 6.87264, 12.35785], [4.423679, 8.931119, 11.893664], [5.684214, 3.566526, 11.418989], [4.42348, 5.589728, 10.672056], [5.686051, 7.688862, 10.040989], [4.415555, 2.282968, 9.600792], [5.687906, 4.368331, 8.929051], [4.437229, 6.394899, 8.187802], [5.700077, 1.06906, 7.811456], [4.415401, 3.087256, 7.237464], [6.953654, 4.935286, 5.71577], [5.71401, 7.006181, 6.14203], [5.69031, 2.799165, 5.137975]]}, "relaxed_by_dft_angstrom": {"symbols": ["Cu", "Cu", "Cu", "Cu", "Cu", "Cu", "Cu", "Cu", "Cu", "Cu", "Cu", "Cu", "Cu", "Cu", "Cu", "Cu", "Cu", "Cu", "Cu", "Cu", "Cu", "Cu", "Cu", "Cu", "Cu", "Cu", "Cu", "Cu", "Cu", "Cu", "Cu", "Cu", "Cu", "Cu", "Cu", "Cu", "Cu", "Cu", "Cu", "Cu", "Cu", "Cu", "Cu", "Cu", "Cu", "Cu", "Cu", "Cu", "Cu", "Cu", "Cu", "Cu", "Cu", "Cu", "Cu", "Cu", "Cu", "Cu", "Cu", "Cu", "Cu", "Cu", "F", "Cu", "Cu", "Cu", "Cu", "Cu", "Cu", "Cu", "Cu", "Cu", "Cu", "Cu", "Cu", "Cu", "Cu", "Cu", "Cu", "Cu", "Cu", "Cu", "Cu", "Cu", "Cu", "Cu", "Cu", "Cu", "Cu", "Cu", "Cu", "Cu", "Cu", "Cu", "Cu", "Cu"], "cell": [[7.587539, 0.0, 0.0], [0.0, 7.587539, 0.0], [0.0, 2.402721, 19.598203]], "positions": [[5.688982, 9.381245, 15.152253], [6.953654, 3.920852, 15.792555], [5.688345, 6.061212, 16.309252], [6.953654, 8.14831, 16.920737], [5.689234, 2.660488, 17.55315], [6.953654, 4.794404, 18.123379], [5.691481, 6.89248, 18.711006], [6.953654, 8.991918, 19.324465], [0.631122, 1.121104, 0.313997], [1.893631, 3.234525, 0.914127], [0.6276, 5.326726, 1.507475], [1.9022, 7.445807, 2.09867], [0.630895, 1.976165, 2.699923], [1.886389, 4.078919, 3.324612], [0.637786, 6.176747, 3.865715], [1.854564, 0.749171, 4.430581], [6.953654, 7.330673, 14.469797], [6.953654, 3.098723, 13.484214], [5.687692, 5.151505, 13.976868], [0.633615, 6.880509, 12.366884], [6.953654, 8.932778, 11.892976], [0.63715, 3.560217, 11.408409], [6.953654, 5.594325, 10.680749], [0.632343, 7.686952, 10.045992], [6.953654, 2.294006, 9.624354], [0.629964, 4.36554, 8.9387], [6.953654, 6.415828, 8.209024], [0.61901, 1.064241, 7.815117], [6.953654, 3.091517, 7.248751], [1.903301, 4.971314, 5.746255], [0.604233, 6.991612, 6.148849], [0.630422, 2.800116, 5.132069], [0.630786, 9.381245, 15.152253], [1.894945, 3.920544, 15.794279], [0.631424, 6.061212, 16.309252], [1.894611, 8.147671, 16.925398], [0.630534, 2.660488, 17.55315], [1.89511, 4.793766, 18.127233], [0.628287, 6.89248, 18.711006], [1.895604, 8.991742, 19.329267], [3.159884, 1.126178, 0.31802], [4.426137, 3.234525, 0.914127], [3.159884, 5.324432, 1.515062], [4.417568, 7.445807, 2.09867], [3.159884, 1.989352, 2.700055], [4.433379, 4.078919, 3.324612], [3.159884, 6.161951, 3.889354], [4.465205, 0.749171, 4.430581], [1.896753, 7.332219, 14.474197], [1.898679, 3.096166, 13.486628], [0.632077, 5.151505, 13.976868], [3.159884, 6.878823, 12.367215], [1.897316, 8.935823, 11.885996], [3.159884, 3.556564, 11.400015], [1.896259, 5.592167, 10.678159], [3.159884, 7.673335, 10.040867], [1.903682, 2.277064, 9.592482], [3.159884, 4.381421, 8.926557], [1.879592, 6.389834, 8.203919], [3.159884, 1.000125, 7.813683], [1.901981, 3.096751, 7.240791], [4.416467, 4.971314, 5.746255], [3.159884, 7.795893, 5.97445], [3.159884, 2.879983, 5.094294], [3.159884, 9.3822, 15.158756], [4.424823, 3.920544, 15.794279], [3.159884, 6.060097, 16.31584], [4.425157, 8.147671, 16.925398], [3.159884, 2.660529, 17.555978], [4.424658, 4.793766, 18.127233], [3.159884, 6.895102, 18.714675], [4.424164, 8.991742, 19.329267], [5.688646, 1.121104, 0.313997], [6.953654, 3.224202, 0.915634], [5.692168, 5.326726, 1.507475], [6.953654, 7.445986, 2.094665], [5.688873, 1.976165, 2.699923], [6.953654, 4.065961, 3.314874], [5.681983, 6.176747, 3.865715], [6.953654, 0.733641, 4.482792], [4.423015, 7.332219, 14.474197], [4.42109, 3.096166, 13.486628], [3.159884, 5.153062, 13.983124], [5.686153, 6.880509, 12.366884], [4.422453, 8.935823, 11.885996], [5.682619, 3.560217, 11.408409], [4.423509, 5.592167, 10.678159], [5.687426, 7.686952, 10.045992], [4.416086, 2.277064, 9.592482], [5.689804, 4.36554, 8.9387], [4.440176, 6.389834, 8.203919], [5.700758, 1.064241, 7.815117], [4.417787, 3.096751, 7.240791], [6.953654, 4.926196, 5.705438], [5.715535, 6.991612, 6.148849], [5.689347, 2.800116, 5.132069]]}}, {"cell": "clean Σ5(100) twist boundary", "dft_version": "0.2.0", "k_mesh": [4, 4, 2], "energy_eV": -663116.5369925527, "stress_GPa": [[1.9178, -0.0, -0.0], [-0.0, 1.9178, -0.0], [-0.0, -0.0, 0.3681]], "total_site_moment_bohr_magnetons": 0.0, "start_made_by": "relaxation in the learned potential PET-OMat", "start_angstrom": {"symbols": ["Cu", "Cu", "Cu", "Cu", "Cu", "Cu", "Cu", "Cu", "Cu", "Cu", "Cu", "Cu", "Cu", "Cu", "Cu", "Cu", "Cu", "Cu", "Cu", "Cu", "Cu", "Cu", "Cu", "Cu", "Cu", "Cu", "Cu", "Cu", "Cu", "Cu", "Cu", "Cu", "Cu", "Cu", "Cu", "Cu", "Cu", "Cu", "Cu", "Cu", "Cu", "Cu", "Cu", "Cu", "Cu", "Cu", "Cu", "Cu", "Cu", "Cu", "Cu", "Cu", "Cu", "Cu", "Cu", "Cu", "Cu", "Cu", "Cu", "Cu", "Cu", "Cu", "Cu", "Cu", "Cu", "Cu", "Cu", "Cu", "Cu", "Cu", "Cu", "Cu", "Cu", "Cu", "Cu", "Cu", "Cu", "Cu", "Cu", "Cu", "Cu", "Cu", "Cu", "Cu", "Cu", "Cu", "Cu", "Cu", "Cu", "Cu", "Cu", "Cu", "Cu", "Cu", "Cu", "Cu", "Cu", "Cu", "Cu", "Cu"], "cell": [[7.587539, -2.52918, 0.0], [2.52918, 7.587539, 0.0], [0.0, 0.0, 18.470154]], "positions": [[7.261656, 2.404228, 14.941692], [2.287667, 2.34322, 14.941692], [2.275986, 4.945088, 14.718425], [9.851844, 5.017777, 14.941692], [7.407034, -0.10159, 14.941692], [8.618643, 3.662441, 16.676034], [3.520868, 3.698556, 16.676034], [6.051698, 1.131611, 16.676034], [1.011396, 1.151319, 16.74681], [8.616992, 1.171027, 16.676034], [9.851674, 4.936952, 0.010568], [7.326209, -0.10142, 0.010568], [7.342481, 2.404058, 0.010568], [2.287837, 2.424045, 0.010568], [2.275986, 4.945088, 0.010568], [1.011396, 1.151319, 1.74448], [8.616992, 1.171027, 1.815255], [8.618643, 3.662441, 1.815255], [3.520868, 3.698556, 1.815255], [6.051698, 1.131611, 1.815255], [2.287667, 2.34322, 3.549598], [2.275986, 4.945088, 3.772865], [4.793484, 2.488598, 3.549598], [7.407034, -0.10159, 3.549598], [7.261656, 2.404228, 3.549598], [8.144241, 2.110033, 12.784675], [2.581862, 3.225805, 12.784675], [9.557648, 4.135192, 12.784675], [6.524449, 0.192605, 12.784675], [1.011396, 1.151319, 13.007942], [2.275986, 4.945088, 10.979556], [4.32593, 3.430202, 11.050332], [6.320052, 1.936674, 11.050332], [8.348638, 0.365964, 11.050332], [7.81358, 3.930795, 11.050332], [6.58921, 0.144246, 9.245645], [1.011396, 1.151319, 9.245645], [8.07948, 2.158392, 9.245645], [2.533503, 3.161043, 9.245645], [9.606008, 4.199954, 9.245645], [8.348638, 0.365964, 7.440958], [2.755221, 1.401616, 7.440958], [2.275986, 4.945088, 7.511734], [4.32593, 3.430202, 7.440958], [6.320052, 1.936674, 7.440958], [2.581862, 3.225805, 5.706615], [9.557648, 4.135192, 5.706615], [6.524449, 0.192605, 5.706615], [1.011396, 1.151319, 5.483348], [8.144241, 2.110033, 5.706615], [2.203297, -0.124952, 14.941692], [7.346026, 4.872399, 14.941692], [4.805165, -0.113271, 14.718425], [4.793484, 2.488598, 14.941692], [4.877854, 4.956769, 14.941692], [3.560284, 1.133261, 16.676034], [6.050047, -1.359803, 16.676034], [3.522518, 6.18997, 16.676034], [6.069755, 3.680498, 16.74681], [6.087813, 6.229386, 16.676034], [4.793315, 2.407773, 0.010568], [4.797029, 4.956939, 0.010568], [2.284122, -0.125121, 0.010568], [7.346196, 4.953224, 0.010568], [4.805165, -0.113271, 0.010568], [6.069755, 3.680498, 1.74448], [6.087813, 6.229386, 1.815255], [3.560284, 1.133261, 1.815255], [6.050047, -1.359803, 1.815255], [3.522518, 6.18997, 1.815255], [7.346026, 4.872399, 3.549598], [4.805165, -0.113271, 3.772865], [9.851844, 5.017777, 3.549598], [4.877854, 4.956769, 3.549598], [2.203297, -0.124952, 3.549598], [3.085882, -0.419147, 12.784675], [7.640221, 5.754985, 12.784675], [4.499289, 1.606012, 12.784675], [3.995269, 5.250964, 12.784675], [6.069755, 3.680498, 13.007942], [4.805165, -0.113271, 10.979556], [6.85511, -1.628157, 11.050332], [3.790872, 6.995033, 11.050332], [5.819459, 5.424323, 11.050332], [2.755221, 1.401616, 11.050332], [4.060031, 5.202605, 9.245645], [6.069755, 3.680498, 9.245645], [3.021121, -0.370788, 9.245645], [7.591862, 5.690223, 9.245645], [4.547649, 1.670774, 9.245645], [5.819459, 5.424323, 7.440958], [7.81358, 3.930795, 7.440958], [4.805165, -0.113271, 7.511734], [6.85511, -1.628157, 7.440958], [3.790872, 6.995033, 7.440958], [7.640221, 5.754985, 5.706615], [4.499289, 1.606012, 5.706615], [3.995269, 5.250964, 5.706615], [6.069755, 3.680498, 5.483348], [3.085882, -0.419147, 5.706615]]}, "relaxed_by_dft_angstrom": {"symbols": ["Cu", "Cu", "Cu", "Cu", "Cu", "Cu", "Cu", "Cu", "Cu", "Cu", "Cu", "Cu", "Cu", "Cu", "Cu", "Cu", "Cu", "Cu", "Cu", "Cu", "Cu", "Cu", "Cu", "Cu", "Cu", "Cu", "Cu", "Cu", "Cu", "Cu", "Cu", "Cu", "Cu", "Cu", "Cu", "Cu", "Cu", "Cu", "Cu", "Cu", "Cu", "Cu", "Cu", "Cu", "Cu", "Cu", "Cu", "Cu", "Cu", "Cu", "Cu", "Cu", "Cu", "Cu", "Cu", "Cu", "Cu", "Cu", "Cu", "Cu", "Cu", "Cu", "Cu", "Cu", "Cu", "Cu", "Cu", "Cu", "Cu", "Cu", "Cu", "Cu", "Cu", "Cu", "Cu", "Cu", "Cu", "Cu", "Cu", "Cu", "Cu", "Cu", "Cu", "Cu", "Cu", "Cu", "Cu", "Cu", "Cu", "Cu", "Cu", "Cu", "Cu", "Cu", "Cu", "Cu", "Cu", "Cu", "Cu", "Cu"], "cell": [[7.587539, -2.52918, 0.0], [2.52918, 7.587539, 0.0], [0.0, 0.0, 18.470154]], "positions": [[7.261656, 2.404228, 14.941692], [2.287667, 2.34322, 14.941692], [2.275986, 4.945088, 14.718425], [9.851844, 5.017777, 14.941692], [7.407034, -0.10159, 14.941692], [8.618643, 3.662441, 16.676035], [3.520868, 3.698556, 16.676035], [6.051698, 1.131611, 16.676035], [1.011396, 1.151319, 16.74681], [8.616992, 1.171027, 16.676035], [9.851674, 4.936952, 0.010568], [7.326209, -0.10142, 0.010568], [7.342481, 2.404058, 0.010568], [2.287836, 2.424045, 0.010568], [2.275986, 4.945088, 0.010568], [1.011396, 1.151319, 1.744479], [8.616992, 1.171027, 1.815255], [8.618643, 3.662441, 1.815255], [3.520868, 3.698556, 1.815255], [6.051698, 1.131611, 1.815255], [2.287667, 2.34322, 3.549598], [2.275986, 4.945088, 3.772865], [4.793484, 2.488598, 3.549598], [7.407034, -0.10159, 3.549598], [7.261656, 2.404228, 3.549598], [8.144241, 2.110032, 12.784675], [2.581862, 3.225805, 12.784675], [9.557649, 4.135192, 12.784675], [6.524449, 0.192605, 12.784675], [1.011396, 1.151319, 13.007942], [2.275986, 4.945088, 10.979556], [4.32593, 3.430202, 11.050332], [6.320052, 1.936674, 11.050332], [8.348638, 0.365964, 11.050332], [7.81358, 3.930795, 11.050332], [6.58921, 0.144246, 9.245645], [1.011396, 1.151319, 9.245645], [8.07948, 2.158392, 9.245645], [2.533503, 3.161043, 9.245645], [9.606008, 4.199954, 9.245645], [8.348638, 0.365964, 7.440958], [2.755221, 1.401616, 7.440958], [2.275986, 4.945088, 7.511733], [4.32593, 3.430202, 7.440958], [6.320052, 1.936674, 7.440958], [2.581862, 3.225805, 5.706615], [9.557649, 4.135192, 5.706615], [6.524449, 0.192605, 5.706615], [1.011396, 1.151319, 5.483348], [8.144241, 2.110032, 5.706615], [2.203297, -0.124952, 14.941692], [7.346026, 4.872399, 14.941692], [4.805165, -0.113271, 14.718425], [4.793484, 2.488598, 14.941692], [4.877854, 4.956769, 14.941692], [3.560283, 1.133261, 16.676035], [6.050047, -1.359803, 16.676035], [3.522518, 6.18997, 16.676035], [6.069755, 3.680498, 16.74681], [6.087813, 6.229386, 16.676035], [4.793315, 2.407773, 0.010568], [4.797029, 4.956939, 0.010568], [2.284122, -0.125122, 0.010568], [7.346196, 4.953224, 0.010568], [4.805165, -0.113271, 0.010568], [6.069755, 3.680498, 1.744479], [6.087813, 6.229386, 1.815255], [3.560283, 1.133261, 1.815255], [6.050047, -1.359803, 1.815255], [3.522518, 6.18997, 1.815255], [7.346026, 4.872399, 3.549598], [4.805165, -0.113271, 3.772865], [9.851844, 5.017777, 3.549598], [4.877854, 4.956769, 3.549598], [2.203297, -0.124952, 3.549598], [3.085882, -0.419147, 12.784675], [7.640221, 5.754985, 12.784675], [4.499289, 1.606012, 12.784675], [3.995269, 5.250964, 12.784675], [6.069755, 3.680498, 13.007942], [4.805165, -0.113271, 10.979556], [6.85511, -1.628158, 11.050332], [3.790872, 6.995033, 11.050332], [5.819459, 5.424323, 11.050332], [2.755221, 1.401616, 11.050332], [4.060031, 5.202605, 9.245645], [6.069755, 3.680498, 9.245645], [3.02112, -0.370788, 9.245645], [7.591862, 5.690223, 9.245645], [4.547648, 1.670774, 9.245645], [5.819459, 5.424323, 7.440958], [7.81358, 3.930795, 7.440958], [4.805165, -0.113271, 7.511733], [6.85511, -1.628158, 7.440958], [3.790872, 6.995033, 7.440958], [7.640221, 5.754985, 5.706615], [4.499289, 1.606012, 5.706615], [3.995269, 5.250964, 5.706615], [6.069755, 3.680498, 5.483348], [3.085882, -0.419147, 5.706615]]}}, {"cell": "Σ5(100) twist boundary with one F", "site": "in place of one Cu, 0.5 Å from site 1, with like sites only 2.35 Å apart, 5 neighbours at 2.03–2.50 Å and the next at 2.63", "energy_from_the_grain_eV": -0.853, "k_mesh": [4, 4, 2], "energy_eV": -657293.679405046, "stress_GPa": [[1.8818, 0.0005, 0.1104], [0.0005, 1.8388, 0.3643], [0.1104, 0.3643, 0.3954]], "total_site_moment_bohr_magnetons": 0.0, "start_made_by": "relaxation in the learned potential PET-OMat", "start_angstrom": {"symbols": ["Cu", "Cu", "Cu", "Cu", "Cu", "Cu", "Cu", "Cu", "Cu", "Cu", "Cu", "Cu", "Cu", "Cu", "Cu", "Cu", "Cu", "Cu", "Cu", "Cu", "Cu", "Cu", "Cu", "Cu", "Cu", "Cu", "Cu", "Cu", "Cu", "Cu", "Cu", "Cu", "Cu", "Cu", "Cu", "Cu", "Cu", "Cu", "Cu", "Cu", "Cu", "Cu", "Cu", "Cu", "Cu", "Cu", "Cu", "Cu", "Cu", "Cu", "Cu", "Cu", "Cu", "F", "Cu", "Cu", "Cu", "Cu", "Cu", "Cu", "Cu", "Cu", "Cu", "Cu", "Cu", "Cu", "Cu", "Cu", "Cu", "Cu", "Cu", "Cu", "Cu", "Cu", "Cu", "Cu", "Cu", "Cu", "Cu", "Cu", "Cu", "Cu", "Cu", "Cu", "Cu", "Cu", "Cu", "Cu", "Cu", "Cu", "Cu", "Cu", "Cu", "Cu", "Cu", "Cu", "Cu", "Cu", "Cu", "Cu"], "cell": [[7.587539, -2.52918, 0.0], [2.52918, 7.587539, 0.0], [0.0, 0.0, 18.470154]], "positions": [[7.12484, 2.261754, 14.895103], [2.230258, 2.243114, 14.924652], [2.225437, 4.912263, 14.728082], [9.835932, 4.91947, 14.975088], [7.359289, -0.227621, 14.97436], [8.566022, 3.547343, 16.667563], [3.481272, 3.571415, 16.708704], [6.028016, 1.010123, 16.716953], [1.004576, 1.03053, 16.743381], [8.580134, 1.071664, 16.6527], [9.824777, 4.821635, 0.006885], [7.313663, -0.223546, 0.022608], [7.317255, 2.285884, 0.018304], [2.255944, 2.308266, 0.007631], [2.234546, 4.831013, 0.013379], [1.002024, 1.039118, 1.7541], [8.590822, 1.062404, 1.835397], [8.582228, 3.552611, 1.824673], [3.486496, 3.586924, 1.811012], [6.027131, 1.022157, 1.808966], [2.275746, 2.253036, 3.582457], [2.251338, 4.902559, 3.769498], [4.775104, 2.384673, 3.523773], [7.368504, -0.233493, 3.537229], [7.224139, 2.27379, 3.589536], [8.150945, 2.281255, 12.771382], [2.547859, 3.347856, 12.789264], [9.597273, 4.243911, 12.757887], [6.586977, 0.329541, 12.828594], [1.027178, 1.195632, 13.003167], [2.323078, 5.066601, 10.986367], [4.354104, 3.567204, 11.082093], [6.348595, 2.06104, 11.051871], [8.376585, 0.488435, 11.058975], [7.861616, 4.065724, 11.019803], [6.627161, 0.265423, 9.251286], [1.055332, 1.278258, 9.25904], [8.120013, 2.274884, 9.252159], [2.572745, 3.282242, 9.257295], [9.649284, 4.322672, 9.244039], [8.384208, 0.480243, 7.434698], [2.788086, 1.523449, 7.457079], [2.324667, 5.050784, 7.515622], [4.355968, 3.554117, 7.440677], [6.357373, 2.048923, 7.458755], [2.615153, 3.317332, 5.687947], [9.594754, 4.240709, 5.743245], [6.565816, 0.330401, 5.67583], [1.0182, 1.208289, 5.501745], [8.184096, 2.252925, 5.736234], [2.170628, -0.306617, 14.909419], [7.332466, 4.745774, 14.905264], [4.809434, -0.246663, 14.770721], [4.446801, 2.38757, 14.791923], [4.83758, 4.738399, 14.963875], [3.514864, 0.982893, 16.693517], [6.015514, -1.479349, 16.695804], [3.489717, 6.054545, 16.678921], [6.059579, 3.550312, 16.758706], [6.050801, 6.084517, 16.653802], [4.761527, 2.288544, 0.008619], [4.774215, 4.832031, 0.009496], [2.252509, -0.254988, 0.016257], [7.317206, 4.841826, 0.022857], [4.766472, -0.234398, 0.014198], [6.056234, 3.569344, 1.756469], [6.058646, 6.117842, 1.834234], [3.521634, 1.020525, 1.825575], [6.018091, -1.469702, 1.810864], [3.497415, 6.078829, 1.80683], [7.334709, 4.783326, 3.583984], [4.78201, -0.15985, 3.76584], [9.83341, 4.915861, 3.525574], [4.836615, 4.823786, 3.537252], [2.164055, -0.257908, 3.59018], [3.157669, -0.250547, 12.782173], [7.700934, 5.865111, 12.811717], [4.593638, 1.781071, 12.855794], [4.042335, 5.403869, 12.840019], [6.145538, 3.849716, 12.911212], [4.862419, 0.037569, 11.021724], [6.892169, -1.500424, 11.055419], [3.839675, 7.118575, 11.048544], [5.859051, 5.571484, 11.057992], [2.814936, 1.540124, 11.08084], [4.102826, 5.324437, 9.254121], [6.098626, 3.80773, 9.253134], [3.071397, -0.241332, 9.25844], [7.627084, 5.828731, 9.259409], [4.583889, 1.796016, 9.25066], [5.854445, 5.541962, 7.436784], [7.844951, 4.054849, 7.464094], [4.853133, -0.003099, 7.512535], [6.887592, -1.503954, 7.444147], [3.832455, 7.10794, 7.45981], [7.674984, 5.845382, 5.691212], [4.536205, 1.711896, 5.738446], [4.03638, 5.389879, 5.676604], [6.076585, 3.739827, 5.502803], [3.128249, -0.27859, 5.732967]]}, "relaxed_by_dft_angstrom": {"symbols": ["Cu", "Cu", "Cu", "Cu", "Cu", "Cu", "Cu", "Cu", "Cu", "Cu", "Cu", "Cu", "Cu", "Cu", "Cu", "Cu", "Cu", "Cu", "Cu", "Cu", "Cu", "Cu", "Cu", "Cu", "Cu", "Cu", "Cu", "Cu", "Cu", "Cu", "Cu", "Cu", "Cu", "Cu", "Cu", "Cu", "Cu", "Cu", "Cu", "Cu", "Cu", "Cu", "Cu", "Cu", "Cu", "Cu", "Cu", "Cu", "Cu", "Cu", "Cu", "Cu", "Cu", "F", "Cu", "Cu", "Cu", "Cu", "Cu", "Cu", "Cu", "Cu", "Cu", "Cu", "Cu", "Cu", "Cu", "Cu", "Cu", "Cu", "Cu", "Cu", "Cu", "Cu", "Cu", "Cu", "Cu", "Cu", "Cu", "Cu", "Cu", "Cu", "Cu", "Cu", "Cu", "Cu", "Cu", "Cu", "Cu", "Cu", "Cu", "Cu", "Cu", "Cu", "Cu", "Cu", "Cu", "Cu", "Cu", "Cu"], "cell": [[7.587539, -2.52918, 0.0], [2.52918, 7.587539, 0.0], [0.0, 0.0, 18.470154]], "positions": [[7.121591, 2.270406, 14.896425], [2.226043, 2.249882, 14.924927], [2.225925, 4.921285, 14.724486], [9.840291, 4.927634, 14.973596], [7.364981, -0.219135, 14.977253], [8.565498, 3.552107, 16.66895], [3.48447, 3.578368, 16.718689], [6.035759, 1.012808, 16.725831], [1.009986, 1.029186, 16.74601], [8.58477, 1.075595, 16.653637], [9.824868, 4.822902, 0.008243], [7.319136, -0.22195, 0.025081], [7.31952, 2.284763, 0.022945], [2.261326, 2.309482, 0.009137], [2.234334, 4.833413, 0.019111], [1.004246, 1.038793, 1.752569], [8.593147, 1.058637, 1.837483], [8.582477, 3.551838, 1.826598], [3.489364, 3.589452, 1.813657], [6.029344, 1.023255, 1.810103], [2.277973, 2.255062, 3.581519], [2.251866, 4.89973, 3.769816], [4.778182, 2.3834, 3.523695], [7.368319, -0.233209, 3.537959], [7.228376, 2.274887, 3.589856], [8.145135, 2.281445, 12.771447], [2.542744, 3.352728, 12.778704], [9.599274, 4.242621, 12.758144], [6.586518, 0.323945, 12.826779], [1.029679, 1.198369, 12.998757], [2.321233, 5.069546, 10.981982], [4.353712, 3.570034, 11.079938], [6.348491, 2.061308, 11.048534], [8.373897, 0.487191, 11.05669], [7.86368, 4.064116, 11.016255], [6.627417, 0.266214, 9.249916], [1.053604, 1.278374, 9.255302], [8.118839, 2.270915, 9.250607], [2.572379, 3.282066, 9.257425], [9.647566, 4.323981, 9.241976], [8.384443, 0.482984, 7.43375], [2.787716, 1.521598, 7.459046], [2.324894, 5.051717, 7.518885], [4.353774, 3.554687, 7.441801], [6.353972, 2.047878, 7.459023], [2.611562, 3.314205, 5.691498], [9.594952, 4.241086, 5.743235], [6.565122, 0.329447, 5.675069], [1.016733, 1.211501, 5.502875], [8.182474, 2.255935, 5.738718], [2.171743, -0.312479, 14.909843], [7.337014, 4.750597, 14.906378], [4.821364, -0.250157, 14.769488], [4.350253, 2.341349, 14.781446], [4.840683, 4.727664, 14.962619], [3.517536, 0.975805, 16.700772], [6.021526, -1.473449, 16.69837], [3.485758, 6.053284, 16.679005], [6.062413, 3.552764, 16.766097], [6.054078, 6.08223, 16.651133], [4.762147, 2.289605, 0.017009], [4.779121, 4.834208, 0.012309], [2.254631, -0.257951, 0.017123], [7.322249, 4.84298, 0.026103], [4.768559, -0.234419, 0.017088], [6.057621, 3.570505, 1.757633], [6.060162, 6.11511, 1.835716], [3.521819, 1.0191, 1.827989], [6.021717, -1.46859, 1.810341], [3.498873, 6.081097, 1.806035], [7.335707, 4.785572, 3.584139], [4.782544, -0.164055, 3.764462], [9.835357, 4.915926, 3.527205], [4.835231, 4.825186, 3.538381], [2.166431, -0.257514, 3.59049], [3.158193, -0.249919, 12.779666], [7.701416, 5.864953, 12.807781], [4.605017, 1.784479, 12.842869], [4.047308, 5.400511, 12.836006], [6.149059, 3.851762, 12.907124], [4.861752, 0.036156, 11.016243], [6.891591, -1.502373, 11.051641], [3.838207, 7.118339, 11.045343], [5.861861, 5.572525, 11.055191], [2.813415, 1.539846, 11.078937], [4.104789, 5.326151, 9.252644], [6.097924, 3.807299, 9.251797], [3.069724, -0.243012, 9.25668], [7.627697, 5.827743, 9.256315], [4.580574, 1.796957, 9.249512], [5.855777, 5.542793, 7.436061], [7.8461, 4.052089, 7.467368], [4.852195, -0.002316, 7.513478], [6.885801, -1.502076, 7.443075], [3.830792, 7.107097, 7.459764], [7.67297, 5.841265, 5.694968], [4.534721, 1.712317, 5.73788], [4.036077, 5.386653, 5.679363], [6.076728, 3.741426, 5.503506], [3.12603, -0.277905, 5.733548]]}}, {"cell": "Σ5(100) twist boundary with one F", "site": "interstitial, with like sites only 2.27 Å apart, 6 neighbours at 2.07–2.41 Å and the next at 2.93", "energy_from_the_grain_eV": -0.761, "k_mesh": [4, 4, 2], "energy_eV": -663924.7987694769, "stress_GPa": [[0.0812, 0.0379, 0.0424], [0.0379, 0.2959, 0.0037], [0.0424, 0.0037, -0.7174]], "total_site_moment_bohr_magnetons": 0.0, "start_made_by": "relaxation in the learned potential PET-OMat", "start_angstrom": {"symbols": ["Cu", "Cu", "Cu", "Cu", "Cu", "Cu", "Cu", "Cu", "Cu", "Cu", "Cu", "Cu", "Cu", "Cu", "Cu", "Cu", "Cu", "Cu", "Cu", "Cu", "Cu", "Cu", "Cu", "Cu", "Cu", "Cu", "Cu", "Cu", "Cu", "Cu", "Cu", "Cu", "Cu", "Cu", "Cu", "Cu", "Cu", "Cu", "Cu", "Cu", "Cu", "Cu", "Cu", "Cu", "Cu", "Cu", "Cu", "Cu", "Cu", "Cu", "Cu", "Cu", "Cu", "Cu", "Cu", "Cu", "Cu", "Cu", "Cu", "Cu", "Cu", "Cu", "Cu", "Cu", "Cu", "Cu", "Cu", "Cu", "Cu", "Cu", "Cu", "Cu", "Cu", "Cu", "Cu", "Cu", "Cu", "Cu", "Cu", "Cu", "Cu", "Cu", "Cu", "Cu", "Cu", "Cu", "Cu", "Cu", "Cu", "Cu", "Cu", "Cu", "Cu", "Cu", "Cu", "Cu", "Cu", "Cu", "Cu", "Cu", "F"], "cell": [[7.587539, -2.52918, 0.0], [2.52918, 7.587539, 0.0], [0.0, 0.0, 18.470154]], "positions": [[7.270764, 2.33025, 14.933944], [2.274099, 2.375505, 14.941317], [2.264608, 4.940437, 14.713312], [9.8412, 4.945234, 14.959099], [7.350127, -0.172268, 15.035062], [8.58834, 3.619938, 16.674139], [3.511895, 3.66584, 16.691802], [6.048575, 1.118832, 16.733315], [1.013104, 1.108848, 16.746731], [8.607828, 1.138024, 16.694014], [9.837036, 4.898017, 0.013845], [7.318115, -0.143291, 0.010695], [7.333633, 2.375377, 0.026404], [2.272716, 2.394131, 0.020597], [2.262293, 4.915198, 0.0096], [1.000723, 1.118973, 1.739273], [8.605851, 1.139675, 1.816967], [8.602394, 3.629831, 1.813688], [3.502455, 3.672785, 1.812901], [6.037551, 1.096449, 1.800115], [2.280424, 2.314526, 3.550562], [2.257135, 4.936885, 3.763138], [4.785069, 2.462192, 3.52262], [7.388605, -0.144104, 3.524012], [7.239099, 2.359778, 3.542485], [8.201845, 2.331765, 12.744144], [2.44164, 3.270467, 12.738018], [9.759013, 4.136129, 12.724019], [6.485202, 0.718368, 13.004258], [0.717968, 1.43603, 13.01514], [2.264618, 4.99055, 10.904433], [4.273581, 3.451669, 10.965488], [6.291908, 2.034043, 11.004871], [8.273449, 0.473186, 11.022192], [7.835171, 4.075727, 11.07599], [6.56365, 0.196188, 9.226357], [0.998045, 1.197953, 9.192951], [8.054038, 2.224896, 9.2144], [2.49974, 3.212974, 9.182345], [9.58446, 4.247772, 9.192941], [8.326598, 0.409864, 7.404813], [2.748584, 1.43992, 7.417432], [2.260824, 4.988675, 7.479738], [4.317165, 3.464161, 7.413438], [6.305861, 1.97617, 7.415878], [2.565397, 3.263466, 5.68528], [9.552426, 4.175026, 5.694191], [6.516962, 0.25368, 5.661776], [0.99517, 1.174832, 5.466557], [8.135853, 2.168062, 5.695444], [2.214966, -0.144473, 14.952648], [7.306376, 4.815287, 14.91436], [4.826268, -0.06497, 14.865718], [4.801082, 2.433006, 14.949198], [4.801551, 4.893251, 14.962215], [3.533708, 1.123031, 16.691666], [6.026847, -1.424907, 16.711464], [3.504853, 6.161987, 16.679938], [6.060147, 3.644821, 16.745661], [6.06311, 6.192455, 16.671188], [4.776974, 2.384334, 0.023233], [4.784269, 4.927909, 0.010763], [2.269633, -0.159476, 0.016786], [7.32243, 4.917042, 0.01382], [4.780957, -0.147768, 0.010536], [6.057819, 3.653593, 1.743967], [6.072129, 6.199725, 1.817687], [3.542131, 1.102841, 1.811832], [6.029486, -1.393634, 1.804884], [3.507431, 6.157928, 1.807876], [7.335158, 4.839124, 3.546022], [4.785377, -0.12129, 3.752448], [9.838353, 4.990259, 3.526122], [4.858478, 4.923057, 3.53609], [2.178455, -0.160202, 3.544515], [3.559039, -1.432968, 13.253273], [8.405796, 6.022203, 13.141765], [4.34688, 1.714749, 12.741684], [3.982021, 5.097833, 12.726931], [6.04491, 3.628887, 12.990201], [4.854635, -0.14426, 11.123627], [6.9034, -1.584954, 10.974147], [3.808858, 6.968341, 10.932811], [5.802759, 5.427485, 10.976177], [2.717324, 1.491893, 10.9182], [4.05751, 5.235359, 9.175309], [6.071641, 3.725824, 9.199587], [3.054867, -0.333897, 9.23234], [7.58877, 5.754507, 9.229457], [4.546465, 1.680873, 9.233559], [5.819467, 5.467613, 7.402493], [7.800184, 3.98471, 7.409011], [4.805306, -0.072354, 7.471856], [6.84102, -1.576558, 7.406114], [3.789038, 7.038219, 7.415756], [7.636427, 5.79676, 5.669206], [4.481612, 1.645313, 5.68694], [3.987919, 5.295687, 5.682005], [6.053045, 3.700697, 5.463778], [3.080235, -0.37184, 5.691669], [2.466791, 0.275705, 12.780721]]}, "relaxed_by_dft_angstrom": {"symbols": ["Cu", "Cu", "Cu", "Cu", "Cu", "Cu", "Cu", "Cu", "Cu", "Cu", "Cu", "Cu", "Cu", "Cu", "Cu", "Cu", "Cu", "Cu", "Cu", "Cu", "Cu", "Cu", "Cu", "Cu", "Cu", "Cu", "Cu", "Cu", "Cu", "Cu", "Cu", "Cu", "Cu", "Cu", "Cu", "Cu", "Cu", "Cu", "Cu", "Cu", "Cu", "Cu", "Cu", "Cu", "Cu", "Cu", "Cu", "Cu", "Cu", "Cu", "Cu", "Cu", "Cu", "Cu", "Cu", "Cu", "Cu", "Cu", "Cu", "Cu", "Cu", "Cu", "Cu", "Cu", "Cu", "Cu", "Cu", "Cu", "Cu", "Cu", "Cu", "Cu", "Cu", "Cu", "Cu", "Cu", "Cu", "Cu", "Cu", "Cu", "Cu", "Cu", "Cu", "Cu", "Cu", "Cu", "Cu", "Cu", "Cu", "Cu", "Cu", "Cu", "Cu", "Cu", "Cu", "Cu", "Cu", "Cu", "Cu", "Cu", "F"], "cell": [[7.587539, -2.52918, 0.0], [2.52918, 7.587539, 0.0], [0.0, 0.0, 18.470154]], "positions": [[7.267495, 2.338443, 14.933943], [2.27287, 2.387314, 14.949909], [2.262716, 4.94518, 14.718414], [9.833573, 4.950658, 14.959268], [7.351796, -0.167886, 15.038297], [8.586023, 3.622134, 16.676927], [3.514657, 3.670829, 16.695421], [6.05035, 1.123279, 16.735119], [1.013517, 1.111427, 16.751109], [8.608105, 1.143642, 16.697136], [9.834588, 4.899115, 0.013545], [7.319864, -0.139693, 0.011765], [7.334, 2.37684, 0.02835], [2.273871, 2.395538, 0.022478], [2.264432, 4.917087, 0.012429], [1.001259, 1.117808, 1.738459], [8.607254, 1.139276, 1.815734], [8.601824, 3.630918, 1.814878], [3.505318, 3.674582, 1.814046], [6.037273, 1.099432, 1.798447], [2.281892, 2.318464, 3.549597], [2.255952, 4.936004, 3.762809], [4.787717, 2.460002, 3.520626], [7.388739, -0.141658, 3.520562], [7.243122, 2.361591, 3.542259], [8.201574, 2.324142, 12.742698], [2.446315, 3.271681, 12.739319], [9.749766, 4.129489, 12.724163], [6.490045, 0.71013, 13.001102], [0.721963, 1.435757, 13.025353], [2.264092, 4.988259, 10.898674], [4.273788, 3.448657, 10.965784], [6.293578, 2.033142, 11.004946], [8.277126, 0.470839, 11.020644], [7.837346, 4.062723, 11.062029], [6.565466, 0.195364, 9.22398], [0.999594, 1.194465, 9.194958], [8.051007, 2.223797, 9.21077], [2.499656, 3.20952, 9.18197], [9.586931, 4.248486, 9.191591], [8.32608, 0.4112, 7.407784], [2.749366, 1.435147, 7.415263], [2.262606, 4.987711, 7.484705], [4.312446, 3.462385, 7.413428], [6.301402, 1.973181, 7.411362], [2.561727, 3.261317, 5.686807], [9.554992, 4.173417, 5.696319], [6.518024, 0.249797, 5.658722], [0.996393, 1.177835, 5.469031], [8.135018, 2.166249, 5.696449], [2.215684, -0.135364, 14.956672], [7.299511, 4.829502, 14.924725], [4.828524, -0.067379, 14.873872], [4.798671, 2.433026, 14.951919], [4.802652, 4.898773, 14.958145], [3.533151, 1.126063, 16.693998], [6.027744, -1.420197, 16.714698], [3.502685, 6.164522, 16.677767], [6.05872, 3.646945, 16.749229], [6.059507, 6.194852, 16.672305], [4.773807, 2.386852, 0.024514], [4.785011, 4.930493, 0.012141], [2.268553, -0.161059, 0.01799], [7.324134, 4.918686, 0.014644], [4.781188, -0.145297, 0.009423], [6.058334, 3.654023, 1.742378], [6.072409, 6.198305, 1.817176], [3.540231, 1.101622, 1.810901], [6.032009, -1.391415, 1.803316], [3.506158, 6.161045, 1.809849], [7.333785, 4.84208, 3.543728], [4.786034, -0.122644, 3.75184], [9.836972, 4.991226, 3.529411], [4.856291, 4.924391, 3.536274], [2.18025, -0.158136, 3.545061], [3.554732, -1.418254, 13.249868], [8.401721, 6.018905, 13.141443], [4.358172, 1.717239, 12.742951], [3.980386, 5.092139, 12.724216], [6.051247, 3.637231, 12.989251], [4.857555, -0.145345, 11.109483], [6.906586, -1.590188, 10.978416], [3.809997, 6.959514, 10.933335], [5.807119, 5.414102, 10.974883], [2.722124, 1.492486, 10.919341], [4.062836, 5.233262, 9.176215], [6.071048, 3.72055, 9.193041], [3.054149, -0.339259, 9.228729], [7.591722, 5.749399, 9.224339], [4.544786, 1.678203, 9.230678], [5.821723, 5.465217, 7.400727], [7.803456, 3.980994, 7.407803], [4.806151, -0.075054, 7.468793], [6.840877, -1.575561, 7.405186], [3.789156, 7.036297, 7.414796], [7.636272, 5.79212, 5.669261], [4.480908, 1.64458, 5.685054], [3.98762, 5.292011, 5.683292], [6.051999, 3.701658, 5.465192], [3.079032, -0.375149, 5.691392], [2.438814, 0.264363, 12.771948]]}}, {"cell": "Σ5(100) twist boundary with one F", "site": "in place of one Cu, 0.6 Å from site 2, 4 neighbours at 2.19–2.30 Å and the next at 2.72", "energy_from_the_grain_eV": -0.416, "k_mesh": [4, 4, 2], "energy_eV": -657293.2394277982, "stress_GPa": [[1.5027, 0.0011, -0.0077], [0.0011, 1.5045, 0.0386], [-0.0077, 0.0386, -0.0331]], "total_site_moment_bohr_magnetons": 0.0, "start_made_by": "relaxation in the learned potential PET-OMat", "start_angstrom": {"symbols": ["Cu", "Cu", "Cu", "Cu", "Cu", "Cu", "Cu", "Cu", "Cu", "Cu", "Cu", "Cu", "Cu", "Cu", "Cu", "Cu", "Cu", "Cu", "Cu", "Cu", "Cu", "F", "Cu", "Cu", "Cu", "Cu", "Cu", "Cu", "Cu", "Cu", "Cu", "Cu", "Cu", "Cu", "Cu", "Cu", "Cu", "Cu", "Cu", "Cu", "Cu", "Cu", "Cu", "Cu", "Cu", "Cu", "Cu", "Cu", "Cu", "Cu", "Cu", "Cu", "Cu", "Cu", "Cu", "Cu", "Cu", "Cu", "Cu", "Cu", "Cu", "Cu", "Cu", "Cu", "Cu", "Cu", "Cu", "Cu", "Cu", "Cu", "Cu", "Cu", "Cu", "Cu", "Cu", "Cu", "Cu", "Cu", "Cu", "Cu", "Cu", "Cu", "Cu", "Cu", "Cu", "Cu", "Cu", "Cu", "Cu", "Cu", "Cu", "Cu", "Cu", "Cu", "Cu", "Cu", "Cu", "Cu", "Cu", "Cu"], "cell": [[7.587539, -2.52918, 0.0], [2.52918, 7.587539, 0.0], [0.0, 0.0, 18.470154]], "positions": [[7.264631, 2.411969, 14.941026], [2.289165, 2.351777, 14.940294], [2.277688, 4.94997, 14.717294], [9.852614, 5.023456, 14.938491], [7.411157, -0.095176, 14.93729], [8.621793, 3.669839, 16.674004], [3.521333, 3.708118, 16.672417], [6.05464, 1.136349, 16.667731], [1.012073, 1.159578, 16.741063], [8.619108, 1.18009, 16.673924], [9.852591, 4.947776, 0.005492], [7.322002, -0.100916, -0.003943], [7.341479, 2.412648, 0.004959], [2.289278, 2.431359, 0.005702], [2.277285, 4.95424, 0.017826], [1.011436, 1.160866, 1.741958], [8.612483, 1.172218, 1.791576], [8.60932, 3.679165, 1.789901], [3.530829, 3.702139, 1.792814], [6.056953, 1.135113, 1.808687], [2.296277, 2.333913, 3.537678], [2.282504, 5.009148, 4.295858], [4.782526, 2.503783, 3.547963], [7.416949, -0.079022, 3.547015], [7.24266, 2.407181, 3.536697], [8.143744, 2.106282, 12.786559], [2.580135, 3.22488, 12.783096], [9.557573, 4.132381, 12.786289], [6.523066, 0.190445, 12.784259], [1.012289, 1.151511, 13.006096], [2.275042, 4.942959, 10.981446], [4.325904, 3.427261, 11.05234], [6.319259, 1.933815, 11.054665], [8.348118, 0.363675, 11.05194], [7.814165, 3.927689, 11.052956], [6.588081, 0.138563, 9.250684], [1.012193, 1.148082, 9.251378], [8.077857, 2.154957, 9.252848], [2.534213, 3.156467, 9.253381], [9.606222, 4.19801, 9.252083], [8.347437, 0.361643, 7.45063], [2.758916, 1.389714, 7.451958], [2.275604, 4.941118, 7.521571], [4.327583, 3.423305, 7.451781], [6.313666, 1.930372, 7.450829], [2.571578, 3.171655, 5.743725], [9.571689, 4.186455, 5.743801], [6.524346, 0.18775, 5.705285], [1.014678, 1.154141, 5.474954], [8.092325, 2.112517, 5.739892], [2.203719, -0.113817, 14.93899], [7.346617, 4.877218, 14.939854], [4.806588, -0.108923, 14.716244], [4.795868, 2.498777, 14.936855], [4.880465, 4.967465, 14.937674], [3.564884, 1.144351, 16.668808], [6.04879, -1.354041, 16.668323], [3.523799, 6.197349, 16.672418], [6.070366, 3.689427, 16.740956], [6.086952, 6.24137, 16.669398], [4.803083, 2.412177, -0.004773], [4.799148, 4.966213, 0.005639], [2.289638, -0.106961, -0.003889], [7.338295, 4.967434, -0.004018], [4.806324, -0.10406, 0.007593], [6.068873, 3.689143, 1.740854], [6.082448, 6.24563, 1.807549], [3.568177, 1.147843, 1.807727], [6.044289, -1.353678, 1.80838], [3.528091, 6.209259, 1.792268], [7.352234, 4.876665, 3.541107], [4.806957, -0.106534, 3.770156], [9.841048, 5.051442, 3.540566], [4.896517, 4.973686, 3.539551], [2.198257, -0.123974, 3.544011], [3.08547, -0.425277, 12.786441], [7.641473, 5.752967, 12.784262], [4.496544, 1.604548, 12.786895], [3.993731, 5.246119, 12.783011], [6.071643, 3.68106, 13.006254], [4.805017, -0.115731, 10.984676], [6.855331, -1.630904, 11.053568], [3.790855, 6.991932, 11.053069], [5.820347, 5.421377, 11.053406], [2.755287, 1.397842, 11.054565], [4.061338, 5.200046, 9.2528], [6.070572, 3.67691, 9.251498], [3.022834, -0.372904, 9.252269], [7.59076, 5.687932, 9.251324], [4.549565, 1.666228, 9.251852], [5.827948, 5.423798, 7.451919], [7.813589, 3.928003, 7.448552], [4.805001, -0.116366, 7.511229], [6.853666, -1.626173, 7.450359], [3.794403, 6.992587, 7.449269], [7.641794, 5.7514, 5.703434], [4.499384, 1.604592, 5.703083], [4.050875, 5.229519, 5.747609], [6.0732, 3.680117, 5.474644], [3.085344, -0.424779, 5.701567]]}, "relaxed_by_dft_angstrom": {"symbols": ["Cu", "Cu", "Cu", "Cu", "Cu", "Cu", "Cu", "Cu", "Cu", "Cu", "Cu", "Cu", "Cu", "Cu", "Cu", "Cu", "Cu", "Cu", "Cu", "Cu", "Cu", "F", "Cu", "Cu", "Cu", "Cu", "Cu", "Cu", "Cu", "Cu", "Cu", "Cu", "Cu", "Cu", "Cu", "Cu", "Cu", "Cu", "Cu", "Cu", "Cu", "Cu", "Cu", "Cu", "Cu", "Cu", "Cu", "Cu", "Cu", "Cu", "Cu", "Cu", "Cu", "Cu", "Cu", "Cu", "Cu", "Cu", "Cu", "Cu", "Cu", "Cu", "Cu", "Cu", "Cu", "Cu", "Cu", "Cu", "Cu", "Cu", "Cu", "Cu", "Cu", "Cu", "Cu", "Cu", "Cu", "Cu", "Cu", "Cu", "Cu", "Cu", "Cu", "Cu", "Cu", "Cu", "Cu", "Cu", "Cu", "Cu", "Cu", "Cu", "Cu", "Cu", "Cu", "Cu", "Cu", "Cu", "Cu", "Cu"], "cell": [[7.587539, -2.52918, 0.0], [2.52918, 7.587539, 0.0], [0.0, 0.0, 18.470154]], "positions": [[7.265364, 2.414367, 14.940377], [2.287188, 2.353859, 14.940935], [2.277394, 4.950598, 14.718975], [9.851834, 5.024118, 14.93744], [7.409698, -0.091792, 14.936188], [8.618802, 3.669429, 16.672838], [3.522666, 3.709865, 16.672111], [6.054102, 1.13988, 16.665067], [1.011256, 1.160741, 16.740596], [8.619669, 1.179518, 16.673546], [9.850373, 4.948825, 0.002208], [7.322746, -0.09778, -0.007249], [7.340357, 2.411819, 0.002682], [2.290502, 2.432345, 0.002872], [2.27695, 4.95525, 0.015791], [1.011326, 1.162321, 1.734449], [8.613827, 1.174598, 1.79135], [8.610927, 3.677327, 1.789746], [3.529187, 3.706568, 1.793085], [6.055456, 1.13364, 1.802383], [2.289703, 2.329115, 3.52955], [2.286614, 5.014257, 4.421214], [4.777646, 2.499855, 3.545331], [7.409982, -0.074056, 3.544069], [7.232489, 2.412775, 3.528017], [8.14425, 2.105664, 12.786388], [2.582106, 3.223113, 12.78333], [9.559038, 4.132399, 12.785319], [6.525648, 0.1863, 12.781974], [1.012392, 1.150945, 13.00309], [2.275526, 4.941607, 10.98059], [4.32557, 3.427718, 11.051526], [6.319343, 1.930631, 11.054368], [8.35065, 0.36339, 11.051955], [7.815557, 3.925245, 11.052902], [6.590027, 0.137508, 9.251152], [1.011836, 1.146803, 9.25415], [8.076806, 2.151546, 9.25419], [2.536804, 3.153272, 9.25468], [9.603617, 4.198031, 9.252737], [8.351497, 0.360292, 7.450366], [2.760355, 1.386641, 7.45613], [2.275392, 4.939548, 7.531012], [4.32843, 3.42418, 7.451835], [6.31375, 1.927816, 7.453087], [2.575506, 3.153985, 5.745975], [9.566273, 4.204874, 5.745801], [6.523437, 0.181616, 5.707819], [1.014363, 1.15438, 5.472514], [8.080572, 2.104061, 5.737108], [2.203921, -0.114281, 14.938381], [7.345502, 4.879732, 14.939101], [4.806576, -0.107964, 14.713169], [4.793704, 2.498063, 14.935412], [4.877354, 4.966601, 14.937894], [3.562409, 1.144576, 16.666117], [6.050175, -1.352487, 16.665702], [3.521044, 6.200137, 16.671455], [6.069633, 3.689681, 16.740511], [6.086369, 6.239674, 16.666675], [4.800377, 2.414001, -0.007384], [4.798899, 4.968824, 0.002336], [2.288452, -0.107875, -0.007675], [7.339876, 4.966894, -0.007542], [4.806095, -0.103158, -0.00107], [6.068331, 3.690825, 1.73467], [6.083788, 6.248398, 1.800037], [3.569777, 1.149303, 1.801217], [6.043056, -1.353052, 1.801411], [3.527467, 6.209627, 1.791193], [7.357987, 4.883285, 3.538363], [4.807078, -0.107063, 3.766769], [9.848382, 5.060454, 3.531552], [4.908789, 4.97298, 3.533192], [2.20759, -0.122757, 3.538179], [3.084466, -0.423709, 12.785834], [7.640083, 5.750877, 12.782881], [4.500942, 1.60436, 12.784889], [3.994873, 5.24535, 12.782375], [6.071023, 3.679893, 13.003134], [4.804996, -0.117154, 10.981106], [6.853524, -1.631088, 11.052355], [3.789548, 6.990108, 11.052539], [5.821494, 5.422006, 11.053108], [2.757665, 1.395715, 11.054775], [4.062924, 5.201022, 9.253446], [6.071315, 3.675523, 9.253988], [3.020792, -0.373548, 9.252957], [7.590068, 5.685045, 9.251109], [4.550876, 1.666536, 9.252666], [5.828255, 5.423627, 7.455329], [7.812721, 3.922412, 7.446601], [4.804166, -0.116755, 7.51691], [6.851701, -1.625097, 7.454392], [3.790572, 6.99161, 7.448155], [7.634941, 5.752732, 5.706336], [4.504094, 1.602165, 5.704675], [4.065055, 5.227793, 5.750018], [6.075145, 3.67834, 5.472645], [3.08318, -0.421656, 5.702506]]}}], "run_times": ["r²SCAN equation of state in the DFT code (1 atoms): 16 s on 16 vCPUs (Intel Xeon).", "vibrations with the learned potential PET-OMat (108 atoms): 66 s on 16 vCPUs (Intel Xeon).", "search for sites, and vibrations, with the learned potential PET-OMat, 4 runs (88 to 108 atoms): 88 to 324 s each on 16 vCPUs (AMD EPYC, Intel Xeon).", "r²SCAN relaxation, 14 runs (88 to 108 atoms): 35 to 1,000 s each on 16 vCPUs (AMD EPYC, Intel Xeon).", "r²SCAN relaxation (108 atoms): 324 s on 60 vCPUs (AMD EPYC).", "search for the boundary's structure with the learned potential PET-OMat, 3 runs (88 to 100 atoms): 44 to 54 s each on 16 vCPUs (Intel Xeon)."]}